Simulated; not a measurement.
{"material": "Pt in Al at 500 K", "family": "solutes at the grain boundaries of a chip's metals", "design": {"metal": "Al", "solute": "Pt", "kelvin": 500}, "subject": "A solute's segregation to high-angle grain boundaries of a metal", "method": "The DFT code: r²SCAN with PAW at 420 eV and Gaussian smearing of 0.2 eV, extrapolated to none, with spin where the host is Ni, and a starting spin on solutes that may keep one. One solute lies in a cube of 108 atoms, or at one of three high-angle boundaries in a periodic bicrystal of 88 to 100. The learned potential PET-OMat (or PET-MAD, for O and F in Ni) picks up to four sites at each, and DFT relaxes them. The boundaries' widths, the harmonic vibrations and the thermal expansion come from such a potential. White and Coghlan's isotherm combines the sites. Each energy is corrected, from DFT's stress, for the strain that the cell would release if the grain could swell or the boundary widen. The boundary's stiffness is the potential's.", "check_against_measurements": {"summary": "Fourteen pairs, eleven in Cu or Ni and one each in Al, Pt and Nb, were compared with tracer diffusion, Auger spectra, microanalysis and boundary energies (among them Divinski and co-workers' on Ag, Bi, Ge and Ni in Cu), whose methods can differ by 0.3 eV, and by 0.9 for Fe in Cu. The change between two solutes, which was tested only in Cu and Ni, was 0.28 eV off, against 0.46 for predicting no change (in Cu alone, 0.27 against 0.34), with 17 of 18 large changes in the right direction, and our values were on average 0.2 eV too strong, and up to 0.5, or 0.7 for Co in Nb, a metal that isn't offered because one of our boundaries in it is unsound. The measured values were about 0.6 of ours, so the error grows with the strength, and none stronger than −1.1 eV was checked outside Fe. In Fe, which isn't offered, ten pairs did worse than predicting no change (0.55 against 0.35). Six more pairs, whose measurements are probably only bounds, came out 0.2 to 0.7 eV stronger than those, and nothing checks a solute in Ag, the deepest site or the added volume. The clean boundaries' energies, which the reports print, failed a check against hot metals (0.92 J/m² in Cu, against 0.63).", "properties": {"free energy of segregation to the boundaries": {"bar": "missed, with an error in a change of 0.28 eV on the fourteen pairs that we picked after seeing the measurements and before calculating, which is just at the bar and beats the 0.46 of predicting no change, and of 0.47 eV, with 12 of 18 large changes in the right direction, under the rules as first written, where predicting no change gives 0.39", "least_change_taken_as_resolved": "0.55 eV"}}, "failed": {"a clean boundary's energy": "an error in a change of 0.60 in the logarithm, against a bar of 0.30 and 0.50 for predicting no change"}}, "limits": "Three ordered boundaries stand for a polycrystal's. The sites fill independently, so solutes neither attract nor repel one another, beyond their own images 7 to 10 Å away. Whether the solute would dissolve or precipitate isn't tested. A site is set aside if the boundary rebuilds around it and stays so without the solute. In the small cell one grain can slide about 1 Å towards a solute. Such sites are kept, and their number is rough. A solute with no preference comes out near −0.05 eV, since the sites that are counted can make several monolayers. A solute with spin starts from one state in each cell, and no lower one is sought. In test cells of non-magnetic metals, of which only Cu's had a grain boundary, other starts lowered none by more than 0.13 eV, except Co in Au (0.7 eV).", "values": [{"property": "volume that one dissolved atom adds", "value": -4.757, "unit": "Å³"}, {"property": "free energy of segregation to the boundaries", "value": -0.591, "unit": "eV"}, {"property": "segregation energy at the deepest site that was calculated", "value": -0.788, "unit": "eV"}], "free_energy_of_segregation_eV_by_kelvin": {"400": -0.593, "500": -0.591, "600": -0.589, "700": -0.588, "800": -0.588, "900": -0.59}, "report": "Al is fcc here, with a = 3.993 Å and a bulk modulus of 92 GPa.\nIn the grain, Pt (in place of one Al, 12 neighbours at 2.79 Å and the next at 4.01) changes the volume by -4.76 Å³, or -30% of one Al atom's. The learned potential PET-OMat relaxed that cell, and r²SCAN's forces on it were too small to ask for a further step.\nThe energy to move one Pt from the grain to each site, without vibrations, so that a negative one attracts it. The learned potential PET-OMat picked and first relaxed these sites, and r²SCAN in the DFT code relaxed them further wherever its forces asked for that. A site's number names a place in that clean boundary, and is the same for every solute in this metal. Its count can take in other sites that are nearly alike.\n  Σ5(210) tilt, clean 0.66 J/m² at 0 K:\n    -0.79 eV, counted as 5.6 sites/nm² (interstitial, 9 neighbours at 2.48–2.77 Å and the next at 3.37)\n    -0.63 eV, counted as 5.6 sites/nm² (in place of one Al, 0.5 Å from site 1, with like sites only 2.54 Å apart, 9 neighbours at 2.49–2.71 Å and the next at 3.70)\n    -0.62 eV, counted as 5.6 sites/nm² (in place of one Al, 0.4 Å from site 1, with like sites only 2.54 Å apart, 9 neighbours at 2.50–2.69 Å and the next at 3.70)\n  Σ9(221) tilt, clean 0.61 J/m² at 0 K:\n    -0.52 eV, counted as 8.4 sites/nm² (in place of one Al, with the grains slid, 10 neighbours at 2.55–2.78 Å and the next at 3.93)\n    -0.34 eV, counted as 4.2 sites/nm² (in place of one Al, with the grains slid, 10 neighbours at 2.56–2.88 Å and the next at 3.88)\n    -0.27 eV, counted as 4.2 sites/nm² (interstitial, with like sites only 2.81 Å apart, 8 neighbours at 2.42–2.64 Å and the next at 3.56)\n  Σ5(100) twist, clean 0.49 J/m² at 0 K:\n    -0.55 eV, counted as 20.1 sites/nm² (in place of one Al, 0.4 Å from site 1, with like sites only 2.62 Å apart, 9 neighbours at 2.57–2.68 Å and the next at 3.59)\n    -0.04 eV, counted as 20.1 sites/nm² (in place of one Al, 0.2 Å from site 3, with like sites only 2.79 Å apart, 12 neighbours at 2.63–2.96 Å and the next at 3.99)\n    +0.10 eV, counted as 10.0 sites/nm² (interstitial, with like sites only 2.78 Å apart, 9 neighbours at 2.43–2.73 Å and the next at 3.53)\nTo the three boundaries together, at 500 K and a quarter of a monolayer, the free energy of segregation is -0.59 eV. It would be -0.61 without the vibrations and thermal expansion, which are the learned potential's, on the structures that it relaxed.", "cells": [{"cell": "clean grain", "dft_version": "0.2.0", "k_mesh": [8, 8, 8], "energy_eV": -58364.29508489518, "stress_GPa": [[-0.036, 0.0, -0.0], [0.0, -0.036, 0.0], [-0.0, 0.0, -0.036]], "total_site_moment_bohr_magnetons": 0.0, "start_made_by": "the ideal lattice", "start_angstrom": {"symbols": ["Al", "Al", "Al", "Al", "Al", "Al", "Al", "Al", "Al", "Al", "Al", "Al", "Al", "Al", "Al", "Al", "Al", "Al", "Al", "Al", "Al", "Al", "Al", "Al", "Al", "Al", "Al", "Al", "Al", "Al", "Al", "Al", "Al", "Al", "Al", "Al", "Al", "Al", "Al", "Al", "Al", "Al", "Al", "Al", "Al", "Al", "Al", "Al", "Al", "Al", "Al", "Al", "Al", "Al", "Al", "Al", "Al", "Al", "Al", "Al", "Al", "Al", "Al", "Al", "Al", "Al", "Al", "Al", "Al", "Al", "Al", "Al", "Al", "Al", "Al", "Al", "Al", "Al", "Al", "Al", "Al", "Al", "Al", "Al", "Al", "Al", "Al", "Al", "Al", "Al", "Al", "Al", "Al", "Al", "Al", "Al", "Al", "Al", "Al", "Al", "Al", "Al", "Al", "Al", "Al", "Al", "Al", "Al"], "cell": [[11.9796, 0.0, 0.0], [0.0, 11.9796, 0.0], [0.0, 0.0, 11.9796]], "positions": [[0.0, 0.0, 0.0], [0.0, 1.9966, 1.9966], [1.9966, 0.0, 1.9966], [1.9966, 1.9966, 0.0], [0.0, 0.0, 3.9932], [0.0, 1.9966, 5.9898], [1.9966, 0.0, 5.9898], [1.9966, 1.9966, 3.9932], [0.0, 0.0, 7.9864], [0.0, 1.9966, 9.983], [1.9966, 0.0, 9.983], [1.9966, 1.9966, 7.9864], [0.0, 3.9932, 0.0], [0.0, 5.9898, 1.9966], [1.9966, 3.9932, 1.9966], [1.9966, 5.9898, 0.0], [0.0, 3.9932, 3.9932], [0.0, 5.9898, 5.9898], [1.9966, 3.9932, 5.9898], [1.9966, 5.9898, 3.9932], [0.0, 3.9932, 7.9864], [0.0, 5.9898, 9.983], [1.9966, 3.9932, 9.983], [1.9966, 5.9898, 7.9864], [0.0, 7.9864, 0.0], [0.0, 9.983, 1.9966], [1.9966, 7.9864, 1.9966], [1.9966, 9.983, 0.0], [0.0, 7.9864, 3.9932], [0.0, 9.983, 5.9898], [1.9966, 7.9864, 5.9898], [1.9966, 9.983, 3.9932], [0.0, 7.9864, 7.9864], [0.0, 9.983, 9.983], [1.9966, 7.9864, 9.983], [1.9966, 9.983, 7.9864], [3.9932, 0.0, 0.0], [3.9932, 1.9966, 1.9966], [5.9898, 0.0, 1.9966], [5.9898, 1.9966, 0.0], [3.9932, 0.0, 3.9932], [3.9932, 1.9966, 5.9898], [5.9898, 0.0, 5.9898], [5.9898, 1.9966, 3.9932], [3.9932, 0.0, 7.9864], [3.9932, 1.9966, 9.983], [5.9898, 0.0, 9.983], [5.9898, 1.9966, 7.9864], [3.9932, 3.9932, 0.0], [3.9932, 5.9898, 1.9966], [5.9898, 3.9932, 1.9966], [5.9898, 5.9898, 0.0], [3.9932, 3.9932, 3.9932], [3.9932, 5.9898, 5.9898], [5.9898, 3.9932, 5.9898], [5.9898, 5.9898, 3.9932], [3.9932, 3.9932, 7.9864], [3.9932, 5.9898, 9.983], [5.9898, 3.9932, 9.983], [5.9898, 5.9898, 7.9864], [3.9932, 7.9864, 0.0], [3.9932, 9.983, 1.9966], [5.9898, 7.9864, 1.9966], [5.9898, 9.983, 0.0], [3.9932, 7.9864, 3.9932], [3.9932, 9.983, 5.9898], [5.9898, 7.9864, 5.9898], [5.9898, 9.983, 3.9932], [3.9932, 7.9864, 7.9864], [3.9932, 9.983, 9.983], [5.9898, 7.9864, 9.983], [5.9898, 9.983, 7.9864], [7.9864, 0.0, 0.0], [7.9864, 1.9966, 1.9966], [9.983, 0.0, 1.9966], [9.983, 1.9966, 0.0], [7.9864, 0.0, 3.9932], [7.9864, 1.9966, 5.9898], [9.983, 0.0, 5.9898], [9.983, 1.9966, 3.9932], [7.9864, 0.0, 7.9864], [7.9864, 1.9966, 9.983], [9.983, 0.0, 9.983], [9.983, 1.9966, 7.9864], [7.9864, 3.9932, 0.0], [7.9864, 5.9898, 1.9966], [9.983, 3.9932, 1.9966], [9.983, 5.9898, 0.0], [7.9864, 3.9932, 3.9932], [7.9864, 5.9898, 5.9898], [9.983, 3.9932, 5.9898], [9.983, 5.9898, 3.9932], [7.9864, 3.9932, 7.9864], [7.9864, 5.9898, 9.983], [9.983, 3.9932, 9.983], [9.983, 5.9898, 7.9864], [7.9864, 7.9864, 0.0], [7.9864, 9.983, 1.9966], [9.983, 7.9864, 1.9966], [9.983, 9.983, 0.0], [7.9864, 7.9864, 3.9932], [7.9864, 9.983, 5.9898], [9.983, 7.9864, 5.9898], [9.983, 9.983, 3.9932], [7.9864, 7.9864, 7.9864], [7.9864, 9.983, 9.983], [9.983, 7.9864, 9.983], [9.983, 9.983, 7.9864]]}, "relaxed_by_dft_angstrom": {"symbols": ["Al", "Al", "Al", "Al", "Al", "Al", "Al", "Al", "Al", "Al", "Al", "Al", "Al", "Al", "Al", "Al", "Al", "Al", "Al", "Al", "Al", "Al", "Al", "Al", "Al", "Al", "Al", "Al", "Al", "Al", "Al", "Al", "Al", "Al", "Al", "Al", "Al", "Al", "Al", "Al", "Al", "Al", "Al", "Al", "Al", "Al", "Al", "Al", "Al", "Al", "Al", "Al", "Al", "Al", "Al", "Al", "Al", "Al", "Al", "Al", "Al", "Al", "Al", "Al", "Al", "Al", "Al", "Al", "Al", "Al", "Al", "Al", "Al", "Al", "Al", "Al", "Al", "Al", "Al", "Al", "Al", "Al", "Al", "Al", "Al", "Al", "Al", "Al", "Al", "Al", "Al", "Al", "Al", "Al", "Al", "Al", "Al", "Al", "Al", "Al", "Al", "Al", "Al", "Al", "Al", "Al", "Al", "Al"], "cell": [[11.9796, 0.0, 0.0], [0.0, 11.9796, 0.0], [0.0, 0.0, 11.9796]], "positions": [[0.0, 0.0, -0.0], [0.0, 1.9966, 1.9966], [1.9966, 0.0, 1.9966], [1.9966, 1.9966, -0.0], [0.0, 0.0, 3.9932], [0.0, 1.9966, 5.9898], [1.9966, 0.0, 5.9898], [1.9966, 1.9966, 3.9932], [0.0, 0.0, 7.9864], [0.0, 1.9966, 9.983], [1.9966, 0.0, 9.983], [1.9966, 1.9966, 7.9864], [0.0, 3.9932, -0.0], [0.0, 5.9898, 1.9966], [1.9966, 3.9932, 1.9966], [1.9966, 5.9898, -0.0], [0.0, 3.9932, 3.9932], [0.0, 5.9898, 5.9898], [1.9966, 3.9932, 5.9898], [1.9966, 5.9898, 3.9932], [0.0, 3.9932, 7.9864], [0.0, 5.9898, 9.983], [1.9966, 3.9932, 9.983], [1.9966, 5.9898, 7.9864], [0.0, 7.9864, -0.0], [0.0, 9.983, 1.9966], [1.9966, 7.9864, 1.9966], [1.9966, 9.983, -0.0], [0.0, 7.9864, 3.9932], [0.0, 9.983, 5.9898], [1.9966, 7.9864, 5.9898], [1.9966, 9.983, 3.9932], [0.0, 7.9864, 7.9864], [0.0, 9.983, 9.983], [1.9966, 7.9864, 9.983], [1.9966, 9.983, 7.9864], [3.9932, 0.0, -0.0], [3.9932, 1.9966, 1.9966], [5.9898, 0.0, 1.9966], [5.9898, 1.9966, -0.0], [3.9932, 0.0, 3.9932], [3.9932, 1.9966, 5.9898], [5.9898, 0.0, 5.9898], [5.9898, 1.9966, 3.9932], [3.9932, 0.0, 7.9864], [3.9932, 1.9966, 9.983], [5.9898, 0.0, 9.983], [5.9898, 1.9966, 7.9864], [3.9932, 3.9932, -0.0], [3.9932, 5.9898, 1.9966], [5.9898, 3.9932, 1.9966], [5.9898, 5.9898, -0.0], [3.9932, 3.9932, 3.9932], [3.9932, 5.9898, 5.9898], [5.9898, 3.9932, 5.9898], [5.9898, 5.9898, 3.9932], [3.9932, 3.9932, 7.9864], [3.9932, 5.9898, 9.983], [5.9898, 3.9932, 9.983], [5.9898, 5.9898, 7.9864], [3.9932, 7.9864, -0.0], [3.9932, 9.983, 1.9966], [5.9898, 7.9864, 1.9966], [5.9898, 9.983, -0.0], [3.9932, 7.9864, 3.9932], [3.9932, 9.983, 5.9898], [5.9898, 7.9864, 5.9898], [5.9898, 9.983, 3.9932], [3.9932, 7.9864, 7.9864], [3.9932, 9.983, 9.983], [5.9898, 7.9864, 9.983], [5.9898, 9.983, 7.9864], [7.9864, 0.0, -0.0], [7.9864, 1.9966, 1.9966], [9.983, 0.0, 1.9966], [9.983, 1.9966, -0.0], [7.9864, 0.0, 3.9932], [7.9864, 1.9966, 5.9898], [9.983, 0.0, 5.9898], [9.983, 1.9966, 3.9932], [7.9864, 0.0, 7.9864], [7.9864, 1.9966, 9.983], [9.983, 0.0, 9.983], [9.983, 1.9966, 7.9864], [7.9864, 3.9932, -0.0], [7.9864, 5.9898, 1.9966], [9.983, 3.9932, 1.9966], [9.983, 5.9898, -0.0], [7.9864, 3.9932, 3.9932], [7.9864, 5.9898, 5.9898], [9.983, 3.9932, 5.9898], [9.983, 5.9898, 3.9932], [7.9864, 3.9932, 7.9864], [7.9864, 5.9898, 9.983], [9.983, 3.9932, 9.983], [9.983, 5.9898, 7.9864], [7.9864, 7.9864, -0.0], [7.9864, 9.983, 1.9966], [9.983, 7.9864, 1.9966], [9.983, 9.983, -0.0], [7.9864, 7.9864, 3.9932], [7.9864, 9.983, 5.9898], [9.983, 7.9864, 5.9898], [9.983, 9.983, 3.9932], [7.9864, 7.9864, 7.9864], [7.9864, 9.983, 9.983], [9.983, 7.9864, 9.983], [9.983, 9.983, 7.9864]]}}, {"cell": "grain with one Pt", "site": "in place of one Al, 12 neighbours at 2.79 Å and the next at 4.01", "energy_from_the_grain_eV": 0.0, "k_mesh": [8, 8, 8], "energy_eV": -70362.72162253919, "stress_GPa": [[0.218, -0.0, -0.0], [-0.0, 0.218, -0.0], [-0.0, -0.0, 0.218]], "total_site_moment_bohr_magnetons": 0.0, "start_made_by": "relaxation in the learned potential PET-OMat", "start_angstrom": {"symbols": ["Pt", "Al", "Al", "Al", "Al", "Al", "Al", "Al", "Al", "Al", "Al", "Al", "Al", "Al", "Al", "Al", "Al", "Al", "Al", "Al", "Al", "Al", "Al", "Al", "Al", "Al", "Al", "Al", "Al", "Al", "Al", "Al", "Al", "Al", "Al", "Al", "Al", "Al", "Al", "Al", "Al", "Al", "Al", "Al", "Al", "Al", "Al", "Al", "Al", "Al", "Al", "Al", "Al", "Al", "Al", "Al", "Al", "Al", "Al", "Al", "Al", "Al", "Al", "Al", "Al", "Al", "Al", "Al", "Al", "Al", "Al", "Al", "Al", "Al", "Al", "Al", "Al", "Al", "Al", "Al", "Al", "Al", "Al", "Al", "Al", "Al", "Al", "Al", "Al", "Al", "Al", "Al", "Al", "Al", "Al", "Al", "Al", "Al", "Al", "Al", "Al", "Al", "Al", "Al", "Al", "Al", "Al", "Al"], "cell": [[11.9796, 0.0, 0.0], [0.0, 11.9796, 0.0], [0.0, 0.0, 11.9796]], "positions": [[0.001141, 0.002503, 0.005775], [0.001141, 1.975692, 1.978964], [1.97433, 0.002503, 1.978964], [1.97433, 1.975692, 0.005775], [0.001141, 0.002503, 4.012215], [0.001141, 2.004075, 5.995575], [2.002713, 0.002503, 5.995575], [1.9875, 1.988862, 3.982928], [0.001141, 0.002503, 7.978935], [0.001141, 1.975692, 10.012187], [1.97433, 0.002503, 10.012187], [1.9875, 1.988862, 8.008222], [0.001141, 4.008943, 0.005775], [0.001141, 5.992303, 2.007347], [1.9875, 3.979656, 1.992134], [2.002713, 5.992303, 0.005775], [0.001141, 3.996752, 4.000024], [0.001141, 5.992303, 5.995575], [2.001569, 3.994194, 5.995575], [2.001569, 5.992303, 3.997466], [0.001141, 3.996752, 7.991126], [0.001141, 5.992303, 9.983804], [1.9875, 3.979656, 9.999016], [2.001569, 5.992303, 7.993684], [0.001141, 7.975663, 0.005775], [0.001141, 10.008915, 1.978964], [1.9875, 8.00495, 1.992134], [1.97433, 10.008915, 0.005775], [0.001141, 7.987854, 4.000024], [0.001141, 9.980532, 5.995575], [2.001569, 7.990412, 5.995575], [1.9875, 9.995744, 3.982928], [0.001141, 7.987854, 7.991126], [0.001141, 10.008915, 10.012187], [1.9875, 8.00495, 9.999016], [1.9875, 9.995744, 8.008222], [4.007581, 0.002503, 0.005775], [3.978294, 1.988862, 1.992134], [5.990941, 0.002503, 2.007347], [5.990941, 2.004075, 0.005775], [3.995391, 0.002503, 4.000024], [3.992833, 2.002931, 5.995575], [5.990941, 0.002503, 5.995575], [5.990941, 2.002931, 3.997466], [3.995391, 0.002503, 7.991126], [3.978294, 1.988862, 9.999016], [5.990941, 0.002503, 9.983804], [5.990941, 2.002931, 7.993684], [3.995391, 3.996752, 0.005775], [3.992833, 5.992303, 2.006203], [5.990941, 3.994194, 2.006203], [5.990941, 5.992303, 0.005775], [3.988767, 3.990129, 3.993401], [3.997699, 5.992303, 5.995575], [5.990941, 3.999061, 5.995575], [5.990941, 5.992303, 4.002333], [3.988767, 3.990129, 7.997749], [3.992833, 5.992303, 9.984948], [5.990941, 3.994194, 9.984948], [5.990941, 5.992303, 7.988817], [3.995391, 7.987854, 0.005775], [3.978294, 9.995744, 1.992134], [5.990941, 7.990412, 2.006203], [5.990941, 9.980532, 0.005775], [3.988767, 7.994478, 3.993401], [3.992833, 9.981676, 5.995575], [5.990941, 7.985545, 5.995575], [5.990941, 9.981676, 3.997466], [3.988767, 7.994478, 7.997749], [3.978294, 9.995744, 9.999016], [5.990941, 7.990412, 9.984948], [5.990941, 9.981676, 7.993684], [7.974301, 0.002503, 0.005775], [8.003588, 1.988862, 1.992134], [10.007553, 0.002503, 1.978964], [10.007553, 1.975692, 0.005775], [7.986492, 0.002503, 4.000024], [7.98905, 2.002931, 5.995575], [9.97917, 0.002503, 5.995575], [9.994382, 1.988862, 3.982928], [7.986492, 0.002503, 7.991126], [8.003588, 1.988862, 9.999016], [10.007553, 0.002503, 10.012187], [9.994382, 1.988862, 8.008222], [7.986492, 3.996752, 0.005775], [7.98905, 5.992303, 2.006203], [9.994382, 3.979656, 1.992134], [9.97917, 5.992303, 0.005775], [7.993116, 3.990129, 3.993401], [7.984183, 5.992303, 5.995575], [9.980314, 3.994194, 5.995575], [9.980314, 5.992303, 3.997466], [7.993116, 3.990129, 7.997749], [7.98905, 5.992303, 9.984948], [9.994382, 3.979656, 9.999016], [9.980314, 5.992303, 7.993684], [7.986492, 7.987854, 0.005775], [8.003588, 9.995744, 1.992134], [9.994382, 8.00495, 1.992134], [10.007553, 10.008915, 0.005775], [7.993116, 7.994478, 3.993401], [7.98905, 9.981676, 5.995575], [9.980314, 7.990412, 5.995575], [9.994382, 9.995744, 3.982928], [7.993116, 7.994478, 7.997749], [8.003588, 9.995744, 9.999016], [9.994382, 8.00495, 9.999016], [9.994382, 9.995744, 8.008222]]}, "relaxed_by_dft_angstrom": {"symbols": ["Pt", "Al", "Al", "Al", "Al", "Al", "Al", "Al", "Al", "Al", "Al", "Al", "Al", "Al", "Al", "Al", "Al", "Al", "Al", "Al", "Al", "Al", "Al", "Al", "Al", "Al", "Al", "Al", "Al", "Al", "Al", "Al", "Al", "Al", "Al", "Al", "Al", "Al", "Al", "Al", "Al", "Al", "Al", "Al", "Al", "Al", "Al", "Al", "Al", "Al", "Al", "Al", "Al", "Al", "Al", "Al", "Al", "Al", "Al", "Al", "Al", "Al", "Al", "Al", "Al", "Al", "Al", "Al", "Al", "Al", "Al", "Al", "Al", "Al", "Al", "Al", "Al", "Al", "Al", "Al", "Al", "Al", "Al", "Al", "Al", "Al", "Al", "Al", "Al", "Al", "Al", "Al", "Al", "Al", "Al", "Al", "Al", "Al", "Al", "Al", "Al", "Al", "Al", "Al", "Al", "Al", "Al", "Al"], "cell": [[11.9796, 0.0, 0.0], [0.0, 11.9796, 0.0], [0.0, 0.0, 11.9796]], "positions": [[0.001141, 0.002503, 0.005775], [0.001141, 1.975692, 1.978964], [1.97433, 0.002503, 1.978964], [1.97433, 1.975692, 0.005775], [0.001141, 0.002503, 4.012215], [0.001141, 2.004075, 5.995575], [2.002713, 0.002503, 5.995575], [1.9875, 1.988862, 3.982928], [0.001141, 0.002503, 7.978935], [0.001141, 1.975692, 10.012187], [1.97433, 0.002503, 10.012187], [1.9875, 1.988862, 8.008222], [0.001141, 4.008943, 0.005775], [0.001141, 5.992303, 2.007347], [1.9875, 3.979656, 1.992134], [2.002713, 5.992303, 0.005775], [0.001141, 3.996752, 4.000024], [0.001141, 5.992303, 5.995575], [2.001569, 3.994194, 5.995575], [2.001569, 5.992303, 3.997466], [0.001141, 3.996752, 7.991126], [0.001141, 5.992303, 9.983804], [1.9875, 3.979656, 9.999016], [2.001569, 5.992303, 7.993684], [0.001141, 7.975663, 0.005775], [0.001141, 10.008915, 1.978964], [1.9875, 8.00495, 1.992134], [1.97433, 10.008915, 0.005775], [0.001141, 7.987854, 4.000024], [0.001141, 9.980532, 5.995575], [2.001569, 7.990412, 5.995575], [1.9875, 9.995744, 3.982928], [0.001141, 7.987854, 7.991126], [0.001141, 10.008915, 10.012187], [1.9875, 8.00495, 9.999016], [1.9875, 9.995744, 8.008222], [4.007581, 0.002503, 0.005775], [3.978294, 1.988862, 1.992134], [5.990941, 0.002503, 2.007347], [5.990941, 2.004075, 0.005775], [3.99539, 0.002503, 4.000024], [3.992832, 2.002931, 5.995575], [5.990941, 0.002503, 5.995575], [5.990941, 2.002931, 3.997466], [3.99539, 0.002503, 7.991126], [3.978294, 1.988862, 9.999016], [5.990941, 0.002503, 9.983804], [5.990941, 2.002931, 7.993684], [3.99539, 3.996752, 0.005775], [3.992832, 5.992303, 2.006203], [5.990941, 3.994194, 2.006203], [5.990941, 5.992303, 0.005775], [3.988767, 3.990129, 3.993401], [3.997699, 5.992303, 5.995575], [5.990941, 3.999061, 5.995575], [5.990941, 5.992303, 4.002333], [3.988767, 3.990129, 7.997749], [3.992832, 5.992303, 9.984948], [5.990941, 3.994194, 9.984948], [5.990941, 5.992303, 7.988817], [3.99539, 7.987854, 0.005775], [3.978294, 9.995744, 1.992134], [5.990941, 7.990412, 2.006203], [5.990941, 9.980532, 0.005775], [3.988767, 7.994477, 3.993401], [3.992832, 9.981676, 5.995575], [5.990941, 7.985545, 5.995575], [5.990941, 9.981676, 3.997466], [3.988767, 7.994477, 7.997749], [3.978294, 9.995744, 9.999016], [5.990941, 7.990412, 9.984948], [5.990941, 9.981676, 7.993684], [7.974301, 0.002503, 0.005775], [8.003588, 1.988862, 1.992134], [10.007553, 0.002503, 1.978964], [10.007553, 1.975692, 0.005775], [7.986492, 0.002503, 4.000024], [7.98905, 2.002931, 5.995575], [9.97917, 0.002503, 5.995575], [9.994382, 1.988862, 3.982928], [7.986492, 0.002503, 7.991126], [8.003588, 1.988862, 9.999016], [10.007553, 0.002503, 10.012187], [9.994382, 1.988862, 8.008222], [7.986492, 3.996752, 0.005775], [7.98905, 5.992303, 2.006203], [9.994382, 3.979656, 1.992134], [9.97917, 5.992303, 0.005775], [7.993116, 3.990129, 3.993401], [7.984183, 5.992303, 5.995575], [9.980314, 3.994194, 5.995575], [9.980314, 5.992303, 3.997466], [7.993116, 3.990129, 7.997749], [7.98905, 5.992303, 9.984948], [9.994382, 3.979656, 9.999016], [9.980314, 5.992303, 7.993684], [7.986492, 7.987854, 0.005775], [8.003588, 9.995744, 1.992134], [9.994382, 8.00495, 1.992134], [10.007553, 10.008915, 0.005775], [7.993116, 7.994477, 3.993401], [7.98905, 9.981676, 5.995575], [9.980314, 7.990412, 5.995575], [9.994382, 9.995744, 3.982928], [7.993116, 7.994477, 7.997749], [8.003588, 9.995744, 9.999016], [9.994382, 8.00495, 9.999016], [9.994382, 9.995744, 8.008222]]}}, {"cell": "clean Σ5(210) tilt boundary", "dft_version": "0.2.0", "k_mesh": [6, 6, 3], "energy_eV": -47550.19484533505, "stress_GPa": [[1.1474, -0.0081, -0.0305], [-0.0081, 1.0438, -0.0202], [-0.0305, -0.0202, -0.1638]], "total_site_moment_bohr_magnetons": 0.0, "start_made_by": "relaxation in the learned potential PET-OMat", "start_angstrom": {"symbols": ["Al", "Al", "Al", "Al", "Al", "Al", "Al", "Al", "Al", "Al", "Al", "Al", "Al", "Al", "Al", "Al", "Al", "Al", "Al", "Al", "Al", "Al", "Al", "Al", "Al", "Al", "Al", "Al", "Al", "Al", "Al", "Al", "Al", "Al", "Al", "Al", "Al", "Al", "Al", "Al", "Al", "Al", "Al", "Al", "Al", "Al", "Al", "Al", "Al", "Al", "Al", "Al", "Al", "Al", "Al", "Al", "Al", "Al", "Al", "Al", "Al", "Al", "Al", "Al", "Al", "Al", "Al", "Al", "Al", "Al", "Al", "Al", "Al", "Al", "Al", "Al", "Al", "Al", "Al", "Al", "Al", "Al", "Al", "Al", "Al", "Al", "Al", "Al"], "cell": [[7.9864, 0.0, 0.0], [0.0, 8.929067, 0.0], [1.963323, -0.967316, 20.647925]], "positions": [[3.969121, 7.983656, 16.327994], [3.970422, 5.319845, 17.03033], [1.972177, 7.093885, 17.963649], [1.97211, 4.444408, 18.904418], [3.968736, 6.201106, 19.753597], [9.958331, -0.945847, 20.659217], [2.005004, 1.803582, 0.916911], [4.00163, 3.560279, 1.76609], [4.001562, 0.910802, 2.706859], [2.003317, 2.684842, 3.640178], [2.004619, 0.021032, 4.342514], [1.979569, 6.159783, 15.052795], [3.98274, 8.010216, 13.777139], [1.985715, 0.882248, 13.066823], [1.986866, 7.1207, 12.142896], [3.984285, 0.014464, 11.191094], [7.97837, 6.23461, 10.335254], [1.989455, 7.990224, 9.479414], [3.986874, 0.883988, 8.527612], [3.988024, 7.122439, 7.603685], [1.990999, -0.005528, 6.893369], [3.99417, 1.844905, 5.617713], [5.965721, 3.519122, 16.327994], [5.967022, 0.855312, 17.03033], [3.968777, 2.629352, 17.963649], [3.96871, -0.020125, 18.904418], [5.965336, 1.736572, 19.753597], [3.968531, 3.518686, 20.659217], [4.001604, 6.268115, 0.916911], [5.99823, 8.024813, 1.76609], [5.998162, 5.375336, 2.706859], [3.999917, 7.149376, 3.640178], [4.001219, 4.485565, 4.342514], [3.976169, 1.695249, 15.052795], [5.97934, 3.545683, 13.777139], [3.982315, 5.346782, 13.066823], [3.983466, 2.656167, 12.142896], [5.980885, 4.478997, 11.191094], [1.98857, 1.770077, 10.335254], [3.986055, 3.52569, 9.479414], [5.983474, 5.348521, 8.527612], [5.984624, 2.657906, 7.603685], [3.987599, 4.459005, 6.893369], [5.99077, 6.309438, 5.617713], [7.962321, 7.983656, 16.327994], [7.963622, 5.319845, 17.03033], [5.965377, 7.093885, 17.963649], [5.96531, 4.444408, 18.904418], [7.961936, 6.201106, 19.753597], [5.965131, -0.945847, 20.659217], [5.998204, 1.803582, 0.916911], [7.99483, 3.560279, 1.76609], [7.994762, 0.910802, 2.706859], [5.996517, 2.684842, 3.640178], [5.997819, 0.021032, 4.342514], [5.972769, 6.159783, 15.052795], [7.97594, 8.010216, 13.777139], [5.978915, 0.882248, 13.066823], [5.980066, 7.1207, 12.142896], [7.977485, 0.014464, 11.191094], [3.98517, 6.23461, 10.335254], [5.982655, 7.990224, 9.479414], [7.980074, 0.883988, 8.527612], [7.981224, 7.122439, 7.603685], [5.984199, -0.005528, 6.893369], [7.98737, 1.844905, 5.617713], [1.972521, 3.519122, 16.327994], [1.973822, 0.855312, 17.03033], [7.961977, 2.629352, 17.963649], [7.96191, -0.020125, 18.904418], [1.972136, 1.736572, 19.753597], [7.961731, 3.518686, 20.659217], [7.994804, 6.268115, 0.916911], [2.00503, 8.024813, 1.76609], [2.004962, 5.375336, 2.706859], [7.993117, 7.149376, 3.640178], [7.994419, 4.485565, 4.342514], [7.969369, 1.695249, 15.052795], [1.98614, 3.545683, 13.777139], [7.975515, 5.346782, 13.066823], [7.976666, 2.656167, 12.142896], [1.987685, 4.478997, 11.191094], [5.98177, 1.770077, 10.335254], [7.979255, 3.52569, 9.479414], [1.990274, 5.348521, 8.527612], [1.991424, 2.657906, 7.603685], [7.980799, 4.459005, 6.893369], [1.99757, 6.309438, 5.617713]]}, "relaxed_by_dft_angstrom": {"symbols": ["Al", "Al", "Al", "Al", "Al", "Al", "Al", "Al", "Al", "Al", "Al", "Al", "Al", "Al", "Al", "Al", "Al", "Al", "Al", "Al", "Al", "Al", "Al", "Al", "Al", "Al", "Al", "Al", "Al", "Al", "Al", "Al", "Al", "Al", "Al", "Al", "Al", "Al", "Al", "Al", "Al", "Al", "Al", "Al", "Al", "Al", "Al", "Al", "Al", "Al", "Al", "Al", "Al", "Al", "Al", "Al", "Al", "Al", "Al", "Al", "Al", "Al", "Al", "Al", "Al", "Al", "Al", "Al", "Al", "Al", "Al", "Al", "Al", "Al", "Al", "Al", "Al", "Al", "Al", "Al", "Al", "Al", "Al", "Al", "Al", "Al", "Al", "Al"], "cell": [[7.9864, 0.0, 0.0], [0.0, 8.929067, 0.0], [1.963323, -0.967316, 20.647925]], "positions": [[3.97259, 7.97898, 16.325213], [3.972203, 5.308927, 17.015453], [1.974022, 7.07277, 17.953382], [1.972997, 4.421212, 18.898987], [3.969067, 6.188509, 19.753048], [9.958331, -0.945848, 20.659217], [2.004673, 1.816178, 0.91746], [4.000743, 3.583476, 1.771521], [3.999718, 0.931918, 2.717126], [2.001537, 2.695761, 3.655055], [2.00115, 0.025707, 4.345295], [1.978063, 6.17674, 15.056726], [3.980667, 8.007582, 13.782592], [1.9841, 0.87279, 13.089037], [1.985766, 7.104908, 12.143829], [3.983712, 0.001213, 11.19996], [7.97837, 6.234611, 10.335254], [1.990027, 8.003474, 9.470548], [3.987973, 0.89978, 8.526679], [3.98964, 7.131898, 7.581471], [1.993072, -0.002894, 6.887916], [3.995676, 1.827947, 5.613782], [5.96919, 3.514447, 16.325213], [5.968803, 0.844393, 17.015453], [3.970622, 2.608236, 17.953382], [3.969597, -0.043322, 18.898987], [5.965667, 1.723976, 19.753048], [3.968531, 3.518686, 20.659217], [4.001273, 6.280712, 0.91746], [5.997343, 8.04801, 1.771521], [5.996318, 5.396451, 2.717126], [3.998137, 7.160294, 3.655055], [3.99775, 4.490241, 4.345295], [3.974663, 1.712207, 15.056726], [5.977267, 3.543048, 13.782592], [3.9807, 5.337323, 13.089037], [3.982366, 2.640374, 12.143829], [5.980312, 4.465747, 11.19996], [1.98857, 1.770077, 10.335254], [3.986627, 3.538941, 9.470548], [5.984573, 5.364313, 8.526679], [5.98624, 2.667364, 7.581471], [3.989672, 4.461639, 6.887916], [5.992276, 6.292481, 5.613782], [7.96579, 7.97898, 16.325213], [7.965403, 5.308927, 17.015453], [5.967222, 7.07277, 17.953382], [5.966197, 4.421212, 18.898987], [7.962267, 6.188509, 19.753048], [5.965131, -0.945848, 20.659217], [5.997873, 1.816178, 0.91746], [7.993943, 3.583476, 1.771521], [7.992918, 0.931918, 2.717126], [5.994737, 2.695761, 3.655055], [5.99435, 0.025707, 4.345295], [5.971263, 6.17674, 15.056726], [7.973867, 8.007582, 13.782592], [5.9773, 0.87279, 13.089037], [5.978966, 7.104908, 12.143829], [7.976912, 0.001213, 11.19996], [3.98517, 6.234611, 10.335254], [5.983227, 8.003474, 9.470548], [7.981173, 0.89978, 8.526679], [7.98284, 7.131898, 7.581471], [5.986272, -0.002894, 6.887916], [7.988876, 1.827947, 5.613782], [1.97599, 3.514447, 16.325213], [1.975603, 0.844393, 17.015453], [7.963822, 2.608236, 17.953382], [7.962797, -0.043322, 18.898987], [1.972467, 1.723976, 19.753048], [7.961731, 3.518686, 20.659217], [7.994473, 6.280712, 0.91746], [2.004143, 8.04801, 1.771521], [2.003118, 5.396451, 2.717126], [7.991337, 7.160294, 3.655055], [7.99095, 4.490241, 4.345295], [7.967863, 1.712207, 15.056726], [1.984067, 3.543048, 13.782592], [7.9739, 5.337323, 13.089037], [7.975566, 2.640374, 12.143829], [1.987112, 4.465747, 11.19996], [5.98177, 1.770077, 10.335254], [7.979827, 3.538941, 9.470548], [1.991373, 5.364313, 8.526679], [1.99304, 2.667364, 7.581471], [7.982872, 4.461639, 6.887916], [1.999076, 6.292481, 5.613782]]}}, {"cell": "Σ5(210) tilt boundary with one Pt", "site": "interstitial, 9 neighbours at 2.48–2.77 Å and the next at 3.37", "energy_from_the_grain_eV": -0.788, "k_mesh": [6, 6, 3], "energy_eV": -60089.78279986266, "stress_GPa": [[0.7368, -0.0045, -0.0228], [-0.0045, 0.4214, -0.0554], [-0.0228, -0.0554, -1.1019]], "total_site_moment_bohr_magnetons": 0.0, "start_made_by": "relaxation in the learned potential PET-OMat", "start_angstrom": {"symbols": ["Al", "Al", "Al", "Al", "Al", "Al", "Al", "Al", "Al", "Al", "Al", "Al", "Al", "Al", "Al", "Al", "Al", "Al", "Al", "Al", "Al", "Al", "Al", "Al", "Al", "Al", "Al", "Al", "Al", "Al", "Al", "Al", "Al", "Al", "Al", "Al", "Al", "Al", "Al", "Al", "Al", "Al", "Al", "Al", "Al", "Al", "Al", "Al", "Al", "Al", "Al", "Al", "Al", "Al", "Al", "Al", "Al", "Al", "Al", "Al", "Al", "Al", "Al", "Al", "Al", "Al", "Al", "Al", "Al", "Al", "Al", "Al", "Al", "Al", "Al", "Al", "Al", "Al", "Al", "Al", "Al", "Al", "Al", "Al", "Al", "Al", "Al", "Al", "Pt"], "cell": [[7.9864, 0.0, 0.0], [0.0, 8.929067, 0.0], [1.963323, -0.967316, 20.647925]], "positions": [[3.971325, 7.985243, 16.33425], [3.976261, 5.312542, 17.005408], [1.975912, 7.06988, 17.944473], [1.977033, 4.431988, 18.903101], [3.968909, 6.190232, 19.739802], [9.961127, -0.951033, 20.622499], [2.004993, 1.830164, 0.872376], [4.004399, 3.606675, 1.739288], [4.001541, 0.938453, 2.637738], [2.016865, 2.673629, 3.609346], [1.927342, 0.053404, 4.302208], [1.978012, 6.190288, 15.068405], [3.991299, 8.013456, 13.803247], [1.992739, 0.881109, 13.128706], [1.992546, 7.115471, 12.164554], [3.993737, 0.014624, 11.252042], [7.989132, 6.254376, 10.310218], [2.000649, 8.015024, 9.499201], [3.998126, 0.919926, 8.614552], [3.99857, 7.068721, 7.792538], [1.920442, 0.034189, 6.941225], [4.000653, 1.915096, 5.620887], [5.970554, 3.515389, 16.323605], [5.971648, 0.845728, 17.002322], [3.973344, 2.613, 17.942282], [3.970472, -0.038107, 18.882841], [5.968364, 1.734067, 19.725044], [3.961045, 3.526893, 20.643254], [4.004653, 6.263223, 0.838818], [6.000779, 8.047429, 1.753675], [6.013785, 5.381145, 2.72954], [4.000011, 7.083961, 3.459151], [3.999216, 4.452101, 4.337743], [3.979038, 1.725297, 15.070212], [5.990262, 3.561657, 13.7949], [3.988312, 5.341483, 13.136244], [3.991339, 2.655728, 12.181752], [6.005107, 4.480934, 11.221642], [1.997384, 1.789776, 10.396564], [3.996975, 3.571964, 9.516573], [6.00944, 5.358925, 8.528255], [5.982256, 2.658132, 7.639351], [3.998311, 4.437076, 6.912672], [5.928346, 6.22155, 5.622049], [7.968612, 7.982453, 16.330877], [7.966038, 5.311717, 17.011653], [5.969112, 7.072392, 17.942032], [5.968768, 4.42142, 18.869653], [7.968869, 6.190523, 19.741952], [5.96828, -0.942283, 20.617051], [6.003379, 1.830085, 0.872267], [7.997127, 3.584183, 1.747139], [7.99328, 0.933594, 2.6225], [5.985467, 2.673417, 3.612136], [6.067532, 0.050663, 4.304852], [5.98073, 6.187874, 15.066603], [7.982801, 8.012788, 13.798456], [5.987309, 0.882009, 13.12651], [5.992391, 7.115124, 12.164676], [7.987172, 0.004184, 11.244604], [3.995319, 6.225084, 10.432601], [5.993257, 8.014734, 9.50025], [7.991797, 0.916099, 8.632764], [7.993492, 7.100973, 7.49862], [6.078139, 0.035375, 6.94314], [7.997691, 1.738779, 5.623501], [1.976447, 3.524935, 16.338377], [1.976755, 0.849075, 17.004029], [7.965125, 2.612488, 17.943625], [7.96817, -0.039011, 18.881689], [1.97548, 1.730723, 19.724956], [7.975639, 3.526877, 20.64346], [7.99755, 6.289604, 0.951356], [2.005844, 8.047968, 1.751982], [1.990582, 5.380613, 2.728282], [7.99518, 7.121721, 3.754458], [7.992665, 4.404598, 4.348392], [7.97161, 1.723342, 15.070192], [1.990252, 3.559759, 13.805095], [7.984221, 5.353689, 13.092531], [7.987536, 2.646971, 12.184756], [1.983754, 4.479504, 11.225974], [5.993869, 1.790626, 10.396496], [7.990943, 3.545619, 9.507009], [1.987824, 5.35873, 8.53192], [2.017331, 2.656242, 7.639709], [7.994164, 4.384068, 6.899986], [2.071634, 6.221847, 5.622897], [3.998389, 8.240006, 5.632046]]}, "relaxed_by_dft_angstrom": {"symbols": ["Al", "Al", "Al", "Al", "Al", "Al", "Al", "Al", "Al", "Al", "Al", "Al", "Al", "Al", "Al", "Al", "Al", "Al", "Al", "Al", "Al", "Al", "Al", "Al", "Al", "Al", "Al", "Al", "Al", "Al", "Al", "Al", "Al", "Al", "Al", "Al", "Al", "Al", "Al", "Al", "Al", "Al", "Al", "Al", "Al", "Al", "Al", "Al", "Al", "Al", "Al", "Al", "Al", "Al", "Al", "Al", "Al", "Al", "Al", "Al", "Al", "Al", "Al", "Al", "Al", "Al", "Al", "Al", "Al", "Al", "Al", "Al", "Al", "Al", "Al", "Al", "Al", "Al", "Al", "Al", "Al", "Al", "Al", "Al", "Al", "Al", "Al", "Al", "Pt"], "cell": [[7.9864, 0.0, 0.0], [0.0, 8.929067, 0.0], [1.963323, -0.967316, 20.647925]], "positions": [[3.975952, 7.976402, 16.327952], [3.979116, 5.307374, 17.003114], [1.978911, 7.06674, 17.93985], [1.976427, 4.429838, 18.901529], [3.965073, 6.192732, 19.732129], [9.962459, -0.950581, 20.629064], [2.010631, 1.825463, 0.864116], [4.003883, 3.590614, 1.737613], [4.003589, 0.929201, 2.647064], [2.022153, 2.680143, 3.597615], [1.926974, 0.055163, 4.304199], [1.982403, 6.186185, 15.069224], [3.992753, 8.01434, 13.79592], [1.991499, 0.884477, 13.132841], [1.987804, 7.118842, 12.172736], [3.992156, 0.020021, 11.24842], [7.987977, 6.252831, 10.322833], [1.989325, 8.01468, 9.514838], [3.995635, 0.900514, 8.60286], [3.995331, 7.073329, 7.816063], [1.912569, 0.030569, 6.943809], [4.001876, 1.93546, 5.613366], [5.973531, 3.508628, 16.32261], [5.972975, 0.844497, 16.999683], [3.976725, 2.612146, 17.938864], [3.971783, -0.033106, 18.87663], [5.96865, 1.739228, 19.72005], [3.965593, 3.526091, 20.635691], [4.003655, 6.260337, 0.834017], [6.006216, 8.049333, 1.742136], [6.012859, 5.37621, 2.715178], [4.003187, 7.096537, 3.436312], [4.003388, 4.472643, 4.336229], [3.983978, 1.717063, 15.070486], [5.992982, 3.563155, 13.798776], [3.98929, 5.348874, 13.138375], [3.990328, 2.664265, 12.192509], [5.998831, 4.484768, 11.228723], [2.000541, 1.786013, 10.404977], [3.993949, 3.555016, 9.521058], [6.005753, 5.351319, 8.534405], [5.975284, 2.652785, 7.657348], [3.996346, 4.448502, 6.907268], [5.924947, 6.261198, 5.620442], [7.967761, 7.968557, 16.336296], [7.965745, 5.305077, 17.012545], [5.969076, 7.075125, 17.94565], [5.970157, 4.427767, 18.867396], [7.973213, 6.192535, 19.737249], [5.967868, -0.943047, 20.619069], [5.997999, 1.826335, 0.866015], [7.9976, 3.57519, 1.739612], [7.996517, 0.941282, 2.625185], [5.983362, 2.679867, 3.597815], [6.076313, 0.05539, 4.306829], [5.982144, 6.176369, 15.068731], [7.98259, 8.008703, 13.807887], [5.98926, 0.884558, 13.128877], [5.996561, 7.118411, 12.171651], [7.985902, 0.013938, 11.252639], [3.992406, 6.225853, 10.436355], [5.999238, 8.014653, 9.515562], [7.98819, 0.90998, 8.634993], [7.990357, 7.087813, 7.509688], [6.082377, 0.030447, 6.944551], [7.991024, 1.755804, 5.624405], [1.976667, 3.512502, 16.341357], [1.978625, 0.837079, 17.00457], [7.963695, 2.609796, 17.942312], [7.967923, -0.034602, 18.879169], [1.975916, 1.728055, 19.720374], [7.971434, 3.52622, 20.637459], [7.998094, 6.285887, 0.935944], [2.001645, 8.049594, 1.739836], [1.99447, 5.376811, 2.715158], [7.994005, 7.120962, 3.722201], [7.996131, 4.41141, 4.346356], [7.974376, 1.709361, 15.069551], [1.98819, 3.563268, 13.811407], [7.984515, 5.353447, 13.09151], [7.98705, 2.648353, 12.19316], [1.986964, 4.482737, 11.231795], [5.987056, 1.786464, 10.405343], [7.988014, 3.535539, 9.520416], [1.984871, 5.350056, 8.535374], [2.015864, 2.65309, 7.657238], [7.989324, 4.372269, 6.898765], [2.075125, 6.260588, 5.620881], [3.998877, 8.252657, 5.629513]]}}, {"cell": "Σ5(210) tilt boundary with one Pt", "site": "in place of one Al, 0.5 Å from site 1, with like sites only 2.54 Å apart, 9 neighbours at 2.49–2.71 Å and the next at 3.70", "energy_from_the_grain_eV": -0.628, "k_mesh": [6, 6, 3], "energy_eV": -59549.23639998064, "stress_GPa": [[1.2317, -0.011, -0.0417], [-0.011, 1.3586, -0.6147], [-0.0417, -0.6147, 0.4392]], "total_site_moment_bohr_magnetons": 0.0, "start_made_by": "relaxation in the learned potential PET-OMat", "start_angstrom": {"symbols": ["Al", "Al", "Al", "Al", "Al", "Al", "Al", "Al", "Al", "Al", "Al", "Al", "Pt", "Al", "Al", "Al", "Al", "Al", "Al", "Al", "Al", "Al", "Al", "Al", "Al", "Al", "Al", "Al", "Al", "Al", "Al", "Al", "Al", "Al", "Al", "Al", "Al", "Al", "Al", "Al", "Al", "Al", "Al", "Al", "Al", "Al", "Al", "Al", "Al", "Al", "Al", "Al", "Al", "Al", "Al", "Al", "Al", "Al", "Al", "Al", "Al", "Al", "Al", "Al", "Al", "Al", "Al", "Al", "Al", "Al", "Al", "Al", "Al", "Al", "Al", "Al", "Al", "Al", "Al", "Al", "Al", "Al", "Al", "Al", "Al", "Al", "Al", "Al"], "cell": [[7.9864, 0.0, 0.0], [0.0, 8.929067, 0.0], [1.963323, -0.967316, 20.647925]], "positions": [[3.976719, 8.289813, 16.028964], [3.972467, 5.505932, 16.999049], [2.036899, 7.25887, 17.850949], [1.974781, 4.572142, 18.898562], [3.970836, 6.333744, 19.723707], [9.962558, -0.833895, 20.619558], [2.006586, 1.902844, 0.87796], [4.0007, 3.654904, 1.763021], [3.99738, 0.987423, 2.705338], [2.001062, 2.733017, 3.639279], [1.996373, 0.062651, 4.352238], [1.986457, 6.309349, 15.025052], [3.976743, 7.513052, 13.674139], [2.263191, 0.606949, 13.56445], [1.959893, 6.954192, 12.148804], [3.982995, -0.176446, 11.325044], [7.977385, 6.091359, 10.336412], [2.021298, 7.878545, 9.518052], [3.987827, 0.770605, 8.558337], [3.989469, 7.027163, 7.580685], [1.990756, -0.098869, 6.903999], [3.994067, 1.783665, 5.621934], [5.99409, 3.757983, 16.323305], [5.966304, 1.015196, 16.935324], [3.971236, 2.796178, 17.963981], [3.972084, 0.099756, 18.813197], [5.968517, 1.845898, 19.718736], [3.970599, 3.631199, 20.664632], [4.004143, 6.380718, 0.903711], [5.997044, 8.128563, 1.761519], [5.994574, 5.453987, 2.707884], [3.998129, 7.200815, 3.653687], [3.996635, 4.520566, 4.352551], [3.972613, 2.186819, 15.23722], [6.021433, 3.412337, 13.790481], [3.978806, 5.075119, 13.042666], [3.982668, 2.431376, 12.199058], [5.98875, 4.300208, 11.225542], [2.007132, 1.603963, 10.427967], [3.987428, 3.373109, 9.493766], [5.990921, 5.240671, 8.535754], [5.993448, 2.556878, 7.601735], [3.989652, 4.350907, 6.898757], [5.995256, 6.264407, 5.611005], [7.967057, 8.09476, 16.287911], [7.966107, 5.475564, 17.049097], [5.908935, 7.258229, 17.852915], [5.968395, 4.572045, 18.900411], [7.964003, 6.338781, 19.723642], [5.964282, -0.833408, 20.620304], [5.99867, 1.906547, 0.897441], [7.995682, 3.655793, 1.759343], [7.993677, 0.987896, 2.700032], [5.993425, 2.733792, 3.642553], [5.994078, 0.064353, 4.353031], [5.960706, 6.304028, 15.024999], [7.970636, 8.001709, 13.750327], [5.687113, 0.605721, 13.574279], [5.998761, 6.954159, 12.15123], [7.978083, -0.128494, 11.229487], [3.984808, 6.051478, 10.306224], [5.952695, 7.878482, 9.519872], [7.981703, 0.77963, 8.558756], [7.983251, 7.036422, 7.606078], [5.988359, -0.099429, 6.90521], [7.988104, 1.803089, 5.602217], [1.952514, 3.758648, 16.318749], [1.982054, 1.014531, 16.931394], [7.966599, 2.739219, 17.929324], [7.965453, 0.081012, 18.850701], [1.974016, 1.845713, 19.71838], [7.962963, 3.623516, 20.645843], [7.993615, 6.380679, 0.901201], [2.005788, 8.127795, 1.757861], [2.003774, 5.45695, 2.714514], [7.989917, 7.200718, 3.645328], [7.987884, 4.522051, 4.346589], [7.966997, 1.760172, 15.048358], [1.936251, 3.410272, 13.786195], [7.973917, 5.279484, 13.145266], [7.973261, 2.442922, 12.192865], [1.979224, 4.300412, 11.222893], [5.963209, 1.603776, 10.42648], [7.980053, 3.40421, 9.489127], [1.984802, 5.241017, 8.534542], [1.986117, 2.557371, 7.602689], [7.982298, 4.36739, 6.893037], [1.993345, 6.262611, 5.612742]]}, "relaxed_by_dft_angstrom": {"symbols": ["Al", "Al", "Al", "Al", "Al", "Al", "Al", "Al", "Al", "Al", "Al", "Al", "Pt", "Al", "Al", "Al", "Al", "Al", "Al", "Al", "Al", "Al", "Al", "Al", "Al", "Al", "Al", "Al", "Al", "Al", "Al", "Al", "Al", "Al", "Al", "Al", "Al", "Al", "Al", "Al", "Al", "Al", "Al", "Al", "Al", "Al", "Al", "Al", "Al", "Al", "Al", "Al", "Al", "Al", "Al", "Al", "Al", "Al", "Al", "Al", "Al", "Al", "Al", "Al", "Al", "Al", "Al", "Al", "Al", "Al", "Al", "Al", "Al", "Al", "Al", "Al", "Al", "Al", "Al", "Al", "Al", "Al", "Al", "Al", "Al", "Al", "Al", "Al"], "cell": [[7.9864, 0.0, 0.0], [0.0, 8.929067, 0.0], [1.963323, -0.967316, 20.647925]], "positions": [[3.973255, 8.256985, 16.066816], [3.970953, 5.498316, 17.035201], [2.018283, 7.257043, 17.880393], [1.968742, 4.577998, 18.90152], [3.970256, 6.335479, 19.739458], [9.961004, -0.82591, 20.62813], [2.005471, 1.913389, 0.889845], [4.002348, 3.67065, 1.762041], [3.998338, 1.013631, 2.705006], [1.998687, 2.761448, 3.639252], [2.004135, 0.093031, 4.34671], [2.011458, 6.29275, 15.029333], [3.979396, 7.565988, 13.670403], [2.190967, 0.615901, 13.440943], [1.975007, 6.946981, 12.142589], [3.98493, -0.177612, 11.300992], [7.977651, 6.087775, 10.332208], [2.007405, 7.856288, 9.509396], [3.985552, 0.746506, 8.56538], [3.987574, 7.002422, 7.583295], [1.988683, -0.114581, 6.900397], [3.993391, 1.783628, 5.616934], [5.980103, 3.751511, 16.312255], [5.966989, 1.022284, 16.971717], [3.969909, 2.805205, 17.963588], [3.969956, 0.111684, 18.824637], [5.966843, 1.856223, 19.726797], [3.969404, 3.637764, 20.66258], [4.006551, 6.387957, 0.909873], [5.995372, 8.143337, 1.768876], [5.997972, 5.476836, 2.707898], [4.002545, 7.228958, 3.655152], [3.99748, 4.553514, 4.340131], [3.974861, 2.062851, 15.2175], [6.00332, 3.395793, 13.783354], [3.982849, 5.117766, 13.023439], [3.984491, 2.46139, 12.18483], [5.990671, 4.314619, 11.208996], [2.000444, 1.594325, 10.432129], [3.98562, 3.36697, 9.494677], [5.983843, 5.213113, 8.522963], [5.987566, 2.526883, 7.62757], [3.985602, 4.31273, 6.883782], [5.995142, 6.277686, 5.617185], [7.964534, 8.112697, 16.286613], [7.964662, 5.482441, 17.047794], [5.922482, 7.258904, 17.882417], [5.97098, 4.579459, 18.900718], [7.961757, 6.337319, 19.735264], [5.962756, -0.824752, 20.629541], [5.99702, 1.916989, 0.897815], [7.992817, 3.671504, 1.760857], [7.99595, 1.007382, 2.699142], [5.999787, 2.766225, 3.645376], [5.995411, 0.097708, 4.350439], [5.944398, 6.296825, 15.031922], [7.974381, 7.915315, 13.756284], [5.768372, 0.613176, 13.453156], [5.990192, 6.947436, 12.145058], [7.977105, -0.131126, 11.255637], [3.985156, 6.050413, 10.298822], [5.963389, 7.85643, 9.510666], [7.980611, 0.747079, 8.577215], [7.981665, 7.013914, 7.612839], [5.986264, -0.116465, 6.903481], [7.988771, 1.808622, 5.612049], [1.962051, 3.748638, 16.310353], [1.978137, 1.020496, 16.972386], [7.96447, 2.751497, 17.927554], [7.963984, 0.089626, 18.860338], [1.97198, 1.855851, 19.731067], [7.961227, 3.635814, 20.645708], [7.988812, 6.388354, 0.911844], [2.006036, 8.140341, 1.763491], [2.002725, 5.480542, 2.709606], [7.989341, 7.230509, 3.657383], [7.994104, 4.557188, 4.344464], [7.972904, 1.743717, 15.051332], [1.95942, 3.399546, 13.781218], [7.973647, 5.24744, 13.12853], [7.975627, 2.457187, 12.196917], [1.97738, 4.314657, 11.207805], [5.969352, 1.594125, 10.431462], [7.978549, 3.380801, 9.493461], [1.987586, 5.21265, 8.523816], [1.988462, 2.525996, 7.629067], [7.981045, 4.340025, 6.891293], [1.994167, 6.275281, 5.619077]]}}, {"cell": "Σ5(210) tilt boundary with one Pt", "site": "in place of one Al, 0.4 Å from site 1, with like sites only 2.54 Å apart, 9 neighbours at 2.50–2.69 Å and the next at 3.70", "energy_from_the_grain_eV": -0.622, "k_mesh": [6, 6, 3], "energy_eV": -59549.23101241538, "stress_GPa": [[1.3151, -0.0048, -0.0458], [-0.0048, 1.3127, 0.5204], [-0.0458, 0.5204, 0.4281]], "total_site_moment_bohr_magnetons": 0.0, "start_made_by": "relaxation in the learned potential PET-OMat", "start_angstrom": {"symbols": ["Al", "Al", "Al", "Al", "Al", "Al", "Al", "Al", "Al", "Al", "Al", "Al", "Al", "Al", "Al", "Al", "Al", "Al", "Al", "Al", "Al", "Al", "Al", "Al", "Al", "Al", "Al", "Al", "Al", "Al", "Al", "Al", "Al", "Al", "Al", "Al", "Al", "Al", "Al", "Al", "Al", "Al", "Al", "Al", "Al", "Al", "Al", "Al", "Al", "Al", "Al", "Al", "Al", "Al", "Pt", "Al", "Al", "Al", "Al", "Al", "Al", "Al", "Al", "Al", "Al", "Al", "Al", "Al", "Al", "Al", "Al", "Al", "Al", "Al", "Al", "Al", "Al", "Al", "Al", "Al", "Al", "Al", "Al", "Al", "Al", "Al", "Al", "Al"], "cell": [[7.9864, 0.0, 0.0], [0.0, 8.929067, 0.0], [1.963323, -0.967316, 20.647925]], "positions": [[3.970518, 8.044365, 16.320283], [3.971548, 5.381224, 17.020235], [1.975238, 7.168907, 17.973901], [1.97875, 4.537355, 18.91967], [3.968832, 6.313014, 19.774648], [9.929367, -0.809998, 20.71727], [2.003003, 1.968824, 0.919717], [3.991284, 3.756165, 1.795003], [3.972184, 1.084539, 2.726341], [1.99827, 2.746322, 3.717333], [1.995361, 0.008151, 4.306762], [1.974758, 6.174183, 15.045035], [3.989411, 7.930518, 13.766711], [1.9856, 0.785648, 13.069358], [1.988304, 7.005753, 12.126601], [3.987965, -0.120107, 11.156141], [7.982697, 6.108603, 10.294174], [1.993124, 7.875059, 9.416686], [4.054474, 0.710274, 8.42454], [3.998945, 6.959056, 7.493588], [1.996912, -0.120664, 6.845758], [3.996021, 1.682153, 5.586785], [5.973152, 3.583366, 16.33042], [5.968112, 0.917178, 17.026892], [3.968541, 2.700148, 17.960582], [3.969679, 0.051181, 18.919768], [5.95587, 1.85289, 19.763146], [3.967198, 3.659433, 20.677972], [4.020559, 6.450402, 0.996718], [5.994157, 8.22257, 1.902446], [5.992996, 5.609987, 2.774331], [4.292318, 7.421402, 4.183144], [3.941592, 4.619377, 4.347627], [3.975112, 1.703918, 15.040669], [5.980219, 3.462258, 13.781994], [3.986003, 5.257286, 13.07227], [3.981858, 2.534443, 12.127116], [5.982377, 4.349326, 11.203478], [1.991126, 1.617175, 10.30473], [3.98815, 3.386266, 9.466967], [5.987142, 5.172057, 8.534891], [5.987462, 2.472613, 7.561347], [3.965012, 4.211616, 6.875747], [5.98897, 5.78755, 5.804564], [7.963981, 8.041118, 16.319422], [7.965286, 5.387427, 17.041802], [5.964032, 7.1687, 17.972548], [5.96114, 4.537404, 18.921228], [7.962343, 6.32005, 19.783444], [5.993601, -0.809101, 20.715448], [5.996609, 2.006947, 0.886212], [8.00109, 3.756269, 1.796857], [8.010646, 1.082726, 2.726844], [5.993276, 2.958924, 3.610422], [5.987445, 0.518123, 4.243247], [5.975548, 6.171102, 15.046289], [7.96743, 7.931063, 13.765779], [5.978691, 0.790769, 13.058209], [5.980778, 7.012591, 12.095936], [7.978374, -0.120751, 11.155296], [3.986318, 6.108399, 10.295914], [5.986777, 7.855625, 9.379327], [7.921096, 0.709581, 8.42369], [7.979514, 6.959146, 7.491568], [5.98925, -0.315404, 6.584094], [7.9843, 1.683231, 5.587425], [1.968763, 3.583985, 16.32559], [1.975304, 0.916986, 17.024801], [7.963563, 2.705405, 17.974552], [7.963022, 0.061582, 18.900929], [1.981253, 1.852145, 19.763696], [7.96207, 3.687243, 20.682269], [7.972593, 6.451777, 0.998737], [2.005008, 8.185651, 1.785951], [1.999874, 5.608837, 2.766051], [7.684865, 7.423754, 4.193383], [8.038421, 4.622977, 4.349962], [7.968193, 1.698929, 15.040288], [1.982818, 3.46822, 13.775169], [7.971248, 5.258233, 13.067262], [7.979673, 2.533125, 12.125507], [1.989846, 4.355409, 11.184674], [5.983905, 1.625099, 10.301169], [7.983532, 3.385068, 9.466921], [1.993593, 5.22998, 8.497536], [1.994969, 2.495831, 7.614653], [8.010967, 4.210242, 6.877125], [1.999359, 6.229107, 5.616828]]}, "relaxed_by_dft_angstrom": {"symbols": ["Al", "Al", "Al", "Al", "Al", "Al", "Al", "Al", "Al", "Al", "Al", "Al", "Al", "Al", "Al", "Al", "Al", "Al", "Al", "Al", "Al", "Al", "Al", "Al", "Al", "Al", "Al", "Al", "Al", "Al", "Al", "Al", "Al", "Al", "Al", "Al", "Al", "Al", "Al", "Al", "Al", "Al", "Al", "Al", "Al", "Al", "Al", "Al", "Al", "Al", "Al", "Al", "Al", "Al", "Pt", "Al", "Al", "Al", "Al", "Al", "Al", "Al", "Al", "Al", "Al", "Al", "Al", "Al", "Al", "Al", "Al", "Al", "Al", "Al", "Al", "Al", "Al", "Al", "Al", "Al", "Al", "Al", "Al", "Al", "Al", "Al", "Al", "Al"], "cell": [[7.9864, 0.0, 0.0], [0.0, 8.929067, 0.0], [1.963323, -0.967316, 20.647925]], "positions": [[3.972, 8.062653, 16.306887], [3.970855, 5.40513, 17.03764], [1.978922, 7.192853, 17.972667], [1.973254, 4.561829, 18.925934], [3.96764, 6.335291, 19.802061], [9.941099, -0.803857, 20.702465], [2.004104, 1.958661, 0.914637], [3.990232, 3.729702, 1.785946], [3.989032, 1.086029, 2.713034], [2.001381, 2.786807, 3.705147], [2.000523, 0.117079, 4.320438], [1.977936, 6.176462, 15.051166], [3.98946, 7.904005, 13.758599], [1.984791, 0.766384, 13.080566], [1.987394, 6.991919, 12.121675], [3.986354, -0.133141, 11.161059], [7.981016, 6.092191, 10.311085], [1.98944, 7.861123, 9.429371], [4.029553, 0.70484, 8.455469], [3.991596, 6.943311, 7.541548], [1.99261, -0.150118, 6.845596], [4.023241, 1.690696, 5.602539], [5.965468, 3.61134, 16.325367], [5.961563, 0.940354, 17.024229], [3.969229, 2.726871, 17.966705], [3.969999, 0.070785, 18.91071], [5.96069, 1.868808, 19.754293], [3.966959, 3.667816, 20.682018], [4.013681, 6.448635, 1.007417], [5.995635, 8.214663, 1.874431], [5.9948, 5.565294, 2.756285], [4.214643, 7.411869, 4.029437], [3.969794, 4.635827, 4.345084], [3.974316, 1.707567, 15.042623], [5.981886, 3.441146, 13.780109], [3.987064, 5.238667, 13.07564], [3.980316, 2.514717, 12.137854], [5.981415, 4.334397, 11.201405], [1.989158, 1.612417, 10.31707], [3.982993, 3.374534, 9.472496], [5.984882, 5.160062, 8.531714], [5.985521, 2.462313, 7.615564], [3.980754, 4.209063, 6.867394], [5.989697, 5.915133, 5.786866], [7.962723, 8.062167, 16.317667], [7.964082, 5.412003, 17.042456], [5.959829, 7.191073, 17.973218], [5.964324, 4.56178, 18.928422], [7.962169, 6.328935, 19.791703], [5.98085, -0.804009, 20.70105], [5.996521, 1.992688, 0.879866], [8.003226, 3.729702, 1.787498], [8.001028, 1.086789, 2.714121], [5.995106, 2.913838, 3.599605], [5.993615, 0.456772, 4.244082], [5.977191, 6.170909, 15.045832], [7.970576, 7.906246, 13.764245], [5.981752, 0.77386, 13.064822], [5.981911, 6.996485, 12.1088], [7.977687, -0.134156, 11.163203], [3.984618, 6.091498, 10.310649], [5.984485, 7.843145, 9.395707], [7.939271, 0.704057, 8.457152], [7.98115, 6.942039, 7.539456], [5.986125, -0.29299, 6.62467], [7.957554, 1.68684, 5.604957], [1.97492, 3.614554, 16.322663], [1.980406, 0.938807, 17.021329], [7.962988, 2.735794, 17.95855], [7.961284, 0.084536, 18.896391], [1.976623, 1.867789, 19.752898], [7.96184, 3.679377, 20.682714], [7.979502, 6.448963, 1.009296], [2.003089, 8.173389, 1.825679], [2.003077, 5.580617, 2.766647], [7.771371, 7.411864, 4.025044], [8.019402, 4.636615, 4.344072], [7.973481, 1.701975, 15.042299], [1.98459, 3.445082, 13.773568], [7.972979, 5.240574, 13.073903], [7.981805, 2.518192, 12.133478], [1.988738, 4.3383, 11.182489], [5.983119, 1.614054, 10.324508], [7.983492, 3.373119, 9.472334], [1.99018, 5.207641, 8.492685], [1.991445, 2.481977, 7.616363], [7.989574, 4.20578, 6.864531], [1.997942, 6.24451, 5.616546]]}}, {"cell": "clean Σ9(221) tilt boundary", "dft_version": "0.2.0", "k_mesh": [6, 6, 2], "energy_eV": -51873.95274300951, "stress_GPa": [[0.6653, -0.0, -0.0], [-0.0, 0.4298, -0.0756], [-0.0, -0.0756, -0.1205]], "total_site_moment_bohr_magnetons": 0.0, "start_made_by": "relaxation in the learned potential PET-OMat", "start_angstrom": {"symbols": ["Al", "Al", "Al", "Al", "Al", "Al", "Al", "Al", "Al", "Al", "Al", "Al", "Al", "Al", "Al", "Al", "Al", "Al", "Al", "Al", "Al", "Al", "Al", "Al", "Al", "Al", "Al", "Al", "Al", "Al", "Al", "Al", "Al", "Al", "Al", "Al", "Al", "Al", "Al", "Al", "Al", "Al", "Al", "Al", "Al", "Al", "Al", "Al", "Al", "Al", "Al", "Al", "Al", "Al", "Al", "Al", "Al", "Al", "Al", "Al", "Al", "Al", "Al", "Al", "Al", "Al", "Al", "Al", "Al", "Al", "Al", "Al", "Al", "Al", "Al", "Al", "Al", "Al", "Al", "Al", "Al", "Al", "Al", "Al", "Al", "Al", "Al", "Al", "Al", "Al", "Al", "Al", "Al", "Al", "Al", "Al"], "cell": [[8.470856, 0.0, 0.0], [0.0, 8.470856, 0.0], [-0.0, -1.976533, 22.169873]], "positions": [[0.696981, 6.234235, 17.330133], [2.10879, 0.186205, 16.924385], [0.696981, 1.96728, 18.621892], [2.10879, 4.391044, 18.980704], [0.696981, -1.683618, 19.920353], [2.10879, 0.587889, 20.543976], [0.696981, 2.988031, 21.191383], [2.10879, 5.304702, 21.759375], [0.696981, 1.185464, 0.437215], [2.10879, 3.502134, 1.005208], [0.696981, 5.902277, 1.652615], [2.10879, 8.173784, 2.276238], [0.696981, 2.099122, 3.215887], [2.10879, 4.522885, 3.574698], [0.696981, 6.30396, 5.272205], [2.10879, 0.255931, 4.866457], [0.696981, 2.575184, 16.034259], [2.10879, 4.859469, 15.412936], [0.696981, -1.197228, 14.764753], [2.10879, 1.113983, 14.130154], [0.696981, 3.473735, 13.374828], [2.10879, 5.840253, 12.779496], [0.696981, -0.286709, 12.099228], [2.10879, 2.048191, 11.437266], [0.696981, 4.441974, 10.759324], [2.10879, 6.776875, 10.097363], [0.696981, 0.649913, 9.417095], [2.10879, 3.016431, 8.821762], [0.696981, 5.376183, 8.066436], [2.10879, 7.687393, 7.431838], [0.696981, 1.630697, 6.783655], [2.10879, 3.914982, 6.162332], [3.5206, 6.234235, 17.330133], [4.932409, 0.186205, 16.924385], [3.5206, 1.96728, 18.621892], [4.932409, 4.391044, 18.980704], [3.5206, -1.683618, 19.920353], [4.932409, 0.587889, 20.543976], [3.5206, 2.988031, 21.191383], [4.932409, 5.304702, 21.759375], [3.5206, 1.185464, 0.437215], [4.932409, 3.502134, 1.005208], [3.5206, 5.902277, 1.652615], [4.932409, 8.173784, 2.276238], [3.5206, 2.099122, 3.215887], [4.932409, 4.522885, 3.574698], [3.5206, 6.30396, 5.272205], [4.932409, 0.255931, 4.866457], [3.5206, 2.575184, 16.034259], [4.932409, 4.859469, 15.412936], [3.5206, -1.197228, 14.764753], [4.932409, 1.113983, 14.130154], [3.5206, 3.473735, 13.374828], [4.932409, 5.840253, 12.779496], [3.5206, -0.286709, 12.099228], [4.932409, 2.048191, 11.437266], [3.5206, 4.441974, 10.759324], [4.932409, 6.776875, 10.097363], [3.5206, 0.649913, 9.417095], [4.932409, 3.016431, 8.821762], [3.5206, 5.376183, 8.066436], [4.932409, 7.687393, 7.431838], [3.5206, 1.630697, 6.783655], [4.932409, 3.914982, 6.162332], [6.344218, 6.234235, 17.330133], [7.756028, 0.186205, 16.924385], [6.344218, 1.96728, 18.621892], [7.756028, 4.391044, 18.980704], [6.344218, -1.683618, 19.920353], [7.756028, 0.587889, 20.543976], [6.344218, 2.988031, 21.191383], [7.756028, 5.304702, 21.759375], [6.344218, 1.185464, 0.437215], [7.756028, 3.502134, 1.005208], [6.344218, 5.902277, 1.652615], [7.756028, 8.173784, 2.276238], [6.344218, 2.099122, 3.215887], [7.756028, 4.522885, 3.574698], [6.344218, 6.30396, 5.272205], [7.756028, 0.255931, 4.866457], [6.344218, 2.575184, 16.034259], [7.756028, 4.859469, 15.412936], [6.344218, -1.197228, 14.764753], [7.756028, 1.113983, 14.130154], [6.344218, 3.473735, 13.374828], [7.756028, 5.840253, 12.779496], [6.344218, -0.286709, 12.099228], [7.756028, 2.048191, 11.437266], [6.344218, 4.441974, 10.759324], [7.756028, 6.776875, 10.097363], [6.344218, 0.649913, 9.417095], [7.756028, 3.016431, 8.821762], [6.344218, 5.376183, 8.066436], [7.756028, 7.687393, 7.431838], [6.344218, 1.630697, 6.783655], [7.756028, 3.914982, 6.162332]]}, "relaxed_by_dft_angstrom": {"symbols": ["Al", "Al", "Al", "Al", "Al", "Al", "Al", "Al", "Al", "Al", "Al", "Al", "Al", "Al", "Al", "Al", "Al", "Al", "Al", "Al", "Al", "Al", "Al", "Al", "Al", "Al", "Al", "Al", "Al", "Al", "Al", "Al", "Al", "Al", "Al", "Al", "Al", "Al", "Al", "Al", "Al", "Al", "Al", "Al", "Al", "Al", "Al", "Al", "Al", "Al", "Al", "Al", "Al", "Al", "Al", "Al", "Al", "Al", "Al", "Al", "Al", "Al", "Al", "Al", "Al", "Al", "Al", "Al", "Al", "Al", "Al", "Al", "Al", "Al", "Al", "Al", "Al", "Al", "Al", "Al", "Al", "Al", "Al", "Al", "Al", "Al", "Al", "Al", "Al", "Al", "Al", "Al", "Al", "Al", "Al", "Al"], "cell": [[8.470856, 0.0, 0.0], [0.0, 8.470856, 0.0], [0.0, -1.976533, 22.169873]], "positions": [[0.696981, 6.229001, 17.336479], [2.10879, 0.177222, 16.872557], [0.696981, 1.940327, 18.605692], [2.10879, 4.371226, 19.00581], [0.696981, -1.684727, 19.921226], [2.10879, 0.599334, 20.554629], [0.696981, 2.985345, 21.175423], [2.10879, 5.308832, 21.767718], [0.696981, 1.181334, 0.428872], [2.10879, 3.50482, 1.021167], [0.696981, 5.890831, 1.641961], [2.10879, 8.174893, 2.275364], [0.696981, 2.118939, 3.190781], [2.10879, 4.549839, 3.590899], [0.696981, 6.312944, 5.324033], [2.10879, 0.261165, 4.860111], [0.696981, 2.576846, 16.02574], [2.10879, 4.871409, 15.406802], [0.696981, -1.206397, 14.759712], [2.10879, 1.113511, 14.11714], [0.696981, 3.477314, 13.383515], [2.10879, 5.834682, 12.773413], [0.696981, -0.284554, 12.097152], [2.10879, 2.055143, 11.438552], [0.696981, 4.435023, 10.758039], [2.10879, 6.774719, 10.099438], [0.696981, 0.655483, 9.423177], [2.10879, 3.012851, 8.813076], [0.696981, 5.376655, 8.079451], [2.10879, 7.696562, 7.436878], [0.696981, 1.618757, 6.789789], [2.10879, 3.913319, 6.170851], [3.5206, 6.229001, 17.336479], [4.932409, 0.177222, 16.872557], [3.5206, 1.940327, 18.605692], [4.932409, 4.371226, 19.00581], [3.5206, -1.684727, 19.921226], [4.932409, 0.599334, 20.554629], [3.5206, 2.985345, 21.175423], [4.932409, 5.308832, 21.767718], [3.5206, 1.181334, 0.428872], [4.932409, 3.50482, 1.021167], [3.5206, 5.890831, 1.641961], [4.932409, 8.174893, 2.275364], [3.5206, 2.118939, 3.190781], [4.932409, 4.549839, 3.590899], [3.5206, 6.312944, 5.324033], [4.932409, 0.261165, 4.860111], [3.5206, 2.576846, 16.02574], [4.932409, 4.871409, 15.406802], [3.5206, -1.206397, 14.759712], [4.932409, 1.113511, 14.11714], [3.5206, 3.477314, 13.383515], [4.932409, 5.834682, 12.773413], [3.5206, -0.284554, 12.097152], [4.932409, 2.055143, 11.438552], [3.5206, 4.435023, 10.758039], [4.932409, 6.774719, 10.099438], [3.5206, 0.655483, 9.423177], [4.932409, 3.012851, 8.813076], [3.5206, 5.376655, 8.079451], [4.932409, 7.696562, 7.436878], [3.5206, 1.618757, 6.789789], [4.932409, 3.913319, 6.170851], [6.344218, 6.229001, 17.336479], [7.756028, 0.177222, 16.872557], [6.344218, 1.940327, 18.605692], [7.756028, 4.371226, 19.00581], [6.344218, -1.684727, 19.921226], [7.756028, 0.599334, 20.554629], [6.344218, 2.985345, 21.175423], [7.756028, 5.308832, 21.767718], [6.344218, 1.181334, 0.428872], [7.756028, 3.50482, 1.021167], [6.344218, 5.890831, 1.641961], [7.756028, 8.174893, 2.275364], [6.344218, 2.118939, 3.190781], [7.756028, 4.549839, 3.590899], [6.344218, 6.312944, 5.324033], [7.756028, 0.261165, 4.860111], [6.344218, 2.576846, 16.02574], [7.756028, 4.871409, 15.406802], [6.344218, -1.206397, 14.759712], [7.756028, 1.113511, 14.11714], [6.344218, 3.477314, 13.383515], [7.756028, 5.834682, 12.773413], [6.344218, -0.284554, 12.097152], [7.756028, 2.055143, 11.438552], [6.344218, 4.435023, 10.758039], [7.756028, 6.774719, 10.099438], [6.344218, 0.655483, 9.423177], [7.756028, 3.012851, 8.813076], [6.344218, 5.376655, 8.079451], [7.756028, 7.696562, 7.436878], [6.344218, 1.618757, 6.789789], [7.756028, 3.913319, 6.170851]]}}, {"cell": "Σ9(221) tilt boundary with one Pt", "site": "in place of one Al, with the grains slid, 10 neighbours at 2.55–2.78 Å and the next at 3.93", "energy_from_the_grain_eV": -0.521, "k_mesh": [6, 6, 2], "energy_eV": -63872.88995340322, "stress_GPa": [[1.0775, -0.0, -0.0], [-0.0, 0.6568, -0.2718], [-0.0, -0.2718, 0.4279]], "total_site_moment_bohr_magnetons": 0.0, "start_made_by": "relaxation in the learned potential PET-OMat", "start_angstrom": {"symbols": ["Al", "Al", "Al", "Al", "Al", "Al", "Al", "Al", "Al", "Al", "Al", "Al", "Al", "Al", "Al", "Al", "Al", "Al", "Al", "Al", "Al", "Al", "Al", "Al", "Al", "Al", "Al", "Al", "Al", "Pt", "Al", "Al", "Al", "Al", "Al", "Al", "Al", "Al", "Al", "Al", "Al", "Al", "Al", "Al", "Al", "Al", "Al", "Al", "Al", "Al", "Al", "Al", "Al", "Al", "Al", "Al", "Al", "Al", "Al", "Al", "Al", "Al", "Al", "Al", "Al", "Al", "Al", "Al", "Al", "Al", "Al", "Al", "Al", "Al", "Al", "Al", "Al", "Al", "Al", "Al", "Al", "Al", "Al", "Al", "Al", "Al", "Al", "Al", "Al", "Al", "Al", "Al", "Al", "Al", "Al", "Al"], "cell": [[8.470856, 0.0, 0.0], [0.0, 8.470856, 0.0], [0.0, -1.976533, 22.169873]], "positions": [[0.698339, 7.064792, 17.530904], [2.109737, 0.925617, 16.858455], [0.69741, 2.363539, 18.831729], [2.109737, 4.645498, 18.215006], [0.69911, -2.457414, 20.128874], [2.109737, -0.027554, 19.661983], [0.702327, 1.637633, 21.403409], [2.109737, 4.084826, 21.750723], [0.701544, -0.075019, 0.577687], [2.109737, 2.206167, 1.213762], [0.703422, 4.605773, 1.803711], [2.109737, 6.928302, 2.430159], [0.713988, 0.819682, 3.298524], [2.109737, 3.166941, 3.8359], [0.698704, 5.557132, 4.518686], [2.109737, -0.702248, 5.272892], [0.701274, 3.284038, 16.142925], [2.109737, 5.666888, 15.531857], [0.698814, -0.462567, 14.85846], [2.109737, 1.86151, 14.161249], [0.701648, 4.266889, 13.526997], [2.109737, 6.614155, 12.862633], [0.70287, 0.48048, 12.107515], [2.109737, 2.859831, 11.550533], [0.692284, 5.260528, 10.834757], [2.109737, 7.528973, 10.10633], [0.722854, 1.503016, 9.46949], [2.109737, 3.879183, 8.967163], [0.718183, 6.165595, 7.874607], [2.109737, 8.561928, 7.71295], [0.726176, 1.738327, 6.055342], [2.109737, 4.177552, 6.372322], [3.521135, 7.064792, 17.530904], [4.932775, 0.923681, 16.85814], [3.522065, 2.363539, 18.831729], [4.931881, 4.644035, 18.213885], [3.520365, -2.457414, 20.128874], [4.932804, -0.027673, 19.663622], [3.517147, 1.637633, 21.403409], [4.932433, 4.079048, 21.728004], [3.51793, -0.075019, 0.577687], [4.926065, 2.210204, 1.189626], [3.516053, 4.605773, 1.803711], [4.930774, 6.922773, 2.401435], [3.505486, 0.819682, 3.298524], [4.92441, 3.1759, 3.800645], [3.520771, 5.557132, 4.518686], [4.961592, -0.67864, 5.085749], [3.5182, 3.284038, 16.142925], [4.932031, 5.664135, 15.535603], [3.52066, -0.462567, 14.85846], [4.92774, 1.869258, 14.184265], [3.517826, 4.266889, 13.526997], [4.932613, 6.61578, 12.867561], [3.516604, 0.48048, 12.107515], [4.928618, 2.854505, 11.584453], [3.52719, 5.260528, 10.834757], [4.954928, 7.513547, 10.183201], [3.49662, 1.503016, 9.46949], [4.925542, 3.778238, 8.954266], [3.501291, 6.165595, 7.874607], [4.89993, 8.504714, 7.651068], [3.493298, 1.738327, 6.055342], [4.931856, 4.153935, 6.372811], [6.345165, 7.064282, 17.531314], [7.757556, 0.923681, 16.85814], [6.345165, 2.363108, 18.830791], [7.75845, 4.644035, 18.213885], [6.345165, -2.458005, 20.122271], [7.757526, -0.027673, 19.663622], [6.345165, 1.636509, 21.403152], [7.757898, 4.079048, 21.728004], [6.345165, -0.073909, 0.561601], [7.764266, 2.210204, 1.189626], [6.345165, 4.604414, 1.797305], [7.759557, 6.922773, 2.401435], [6.345165, 0.851327, 3.215331], [7.76592, 3.1759, 3.800645], [6.345165, 5.528628, 4.501131], [7.728739, -0.67864, 5.085749], [6.345165, 3.283984, 16.143826], [7.758299, 5.664135, 15.535603], [6.345165, -0.463857, 14.862778], [7.762591, 1.869258, 14.184265], [6.345165, 4.270439, 13.530625], [7.757718, 6.61578, 12.867561], [6.345165, 0.496965, 12.163326], [7.761713, 2.854505, 11.584453], [6.345165, 5.2137, 10.838939], [7.735403, 7.513547, 10.183201], [6.345165, 1.463985, 9.505138], [7.764788, 3.778238, 8.954266], [6.345165, 6.102879, 7.947665], [7.7904, 8.504714, 7.651068], [6.345165, 1.728205, 5.970269], [7.758474, 4.153935, 6.372811]]}, "relaxed_by_dft_angstrom": {"symbols": ["Al", "Al", "Al", "Al", "Al", "Al", "Al", "Al", "Al", "Al", "Al", "Al", "Al", "Al", "Al", "Al", "Al", "Al", "Al", "Al", "Al", "Al", "Al", "Al", "Al", "Al", "Al", "Al", "Al", "Pt", "Al", "Al", "Al", "Al", "Al", "Al", "Al", "Al", "Al", "Al", "Al", "Al", "Al", "Al", "Al", "Al", "Al", "Al", "Al", "Al", "Al", "Al", "Al", "Al", "Al", "Al", "Al", "Al", "Al", "Al", "Al", "Al", "Al", "Al", "Al", "Al", "Al", "Al", "Al", "Al", "Al", "Al", "Al", "Al", "Al", "Al", "Al", "Al", "Al", "Al", "Al", "Al", "Al", "Al", "Al", "Al", "Al", "Al", "Al", "Al", "Al", "Al", "Al", "Al", "Al", "Al"], "cell": [[8.470856, 0.0, 0.0], [0.0, 8.470856, 0.0], [0.0, -1.976533, 22.169873]], "positions": [[0.698121, 7.06473, 17.520846], [2.109737, 0.936286, 16.895752], [0.6993, 2.38279, 18.837659], [2.109737, 4.670349, 18.180116], [0.700181, -2.470404, 20.128263], [2.109737, -0.053032, 19.618267], [0.703638, 1.620297, 21.403933], [2.109737, 4.061182, 21.779799], [0.703834, -0.068403, 0.577333], [2.109737, 2.217126, 1.200006], [0.702652, 4.612535, 1.796833], [2.109737, 6.93263, 2.439856], [0.71215, 0.808282, 3.297176], [2.109737, 3.15501, 3.828104], [0.695172, 5.553269, 4.450563], [2.109737, -0.69127, 5.270769], [0.700746, 3.289375, 16.158836], [2.109737, 5.651696, 15.533394], [0.699139, -0.453912, 14.860329], [2.109737, 1.872171, 14.182249], [0.700864, 4.258061, 13.513234], [2.109737, 6.612934, 12.862049], [0.70239, 0.483511, 12.139823], [2.109737, 2.852633, 11.547825], [0.697899, 5.260096, 10.831288], [2.109737, 7.544693, 10.116523], [0.722059, 1.46989, 9.492554], [2.109737, 3.84639, 8.971677], [0.714707, 6.171187, 7.948865], [2.109737, 8.563388, 7.693211], [0.730692, 1.779076, 6.020574], [2.109737, 4.232494, 6.372763], [3.521353, 7.06473, 17.520846], [4.932365, 0.932907, 16.898651], [3.520175, 2.38279, 18.837659], [4.932425, 4.667854, 18.181768], [3.519293, -2.470404, 20.128263], [4.929696, -0.054338, 19.619776], [3.515836, 1.620297, 21.403933], [4.931345, 4.052164, 21.752733], [3.51564, -0.068403, 0.577333], [4.927452, 2.218897, 1.176694], [3.516822, 4.612535, 1.796833], [4.934679, 6.922012, 2.397859], [3.507324, 0.808282, 3.297176], [4.92849, 3.153736, 3.801981], [3.524302, 5.553269, 4.450563], [4.960685, -0.67394, 5.079932], [3.518729, 3.289375, 16.158836], [4.930099, 5.648001, 15.538406], [3.520336, -0.453912, 14.860329], [4.930109, 1.879176, 14.201046], [3.51861, 4.258061, 13.513234], [4.932366, 6.609052, 12.870871], [3.517084, 0.483511, 12.139823], [4.929662, 2.842855, 11.569946], [3.521575, 5.260096, 10.831288], [4.952902, 7.51993, 10.197739], [3.497416, 1.46989, 9.492554], [4.92706, 3.766714, 8.970162], [3.504767, 6.171187, 7.948865], [4.884311, 8.506037, 7.635179], [3.488782, 1.779076, 6.020574], [4.932968, 4.193661, 6.379655], [6.345165, 7.062223, 17.525374], [7.757966, 0.932907, 16.898651], [6.345165, 2.381226, 18.834869], [7.757906, 4.667854, 18.181768], [6.345165, -2.465869, 20.123448], [7.760634, -0.054338, 19.619776], [6.345165, 1.612098, 21.402678], [7.758985, 4.052164, 21.752733], [6.345165, -0.064986, 0.561589], [7.762878, 2.218897, 1.176694], [6.345165, 4.608458, 1.786072], [7.755652, 6.922012, 2.397859], [6.345165, 0.82584, 3.223664], [7.76184, 3.153736, 3.801981], [6.345165, 5.521337, 4.425569], [7.729645, -0.67394, 5.079932], [6.345165, 3.286546, 16.159986], [7.760232, 5.648001, 15.538406], [6.345165, -0.452756, 14.864372], [7.760222, 1.879176, 14.201046], [6.345165, 4.256654, 13.515831], [7.757965, 6.609052, 12.870871], [6.345165, 0.493565, 12.174546], [7.760668, 2.842855, 11.569946], [6.345165, 5.212408, 10.851265], [7.737428, 7.51993, 10.197739], [6.345165, 1.443578, 9.505694], [7.76327, 3.766714, 8.970162], [6.345165, 6.123015, 8.003153], [7.806019, 8.506037, 7.635179], [6.345165, 1.763739, 5.953795], [7.757362, 4.193661, 6.379655]]}}, {"cell": "Σ9(221) tilt boundary with one Pt", "site": "in place of one Al, with the grains slid, 10 neighbours at 2.56–2.88 Å and the next at 3.88", "energy_from_the_grain_eV": -0.344, "k_mesh": [6, 6, 2], "energy_eV": -63872.71908310563, "stress_GPa": [[0.9174, -0.0, -0.0], [-0.0, 0.7666, 0.3383], [-0.0, 0.3383, 0.2895]], "total_site_moment_bohr_magnetons": 0.0, "start_made_by": "relaxation in the learned potential PET-OMat", "start_angstrom": {"symbols": ["Al", "Al", "Al", "Al", "Al", "Al", "Al", "Al", "Al", "Pt", "Al", "Al", "Al", "Al", "Al", "Al", "Al", "Al", "Al", "Al", "Al", "Al", "Al", "Al", "Al", "Al", "Al", "Al", "Al", "Al", "Al", "Al", "Al", "Al", "Al", "Al", "Al", "Al", "Al", "Al", "Al", "Al", "Al", "Al", "Al", "Al", "Al", "Al", "Al", "Al", "Al", "Al", "Al", "Al", "Al", "Al", "Al", "Al", "Al", "Al", "Al", "Al", "Al", "Al", "Al", "Al", "Al", "Al", "Al", "Al", "Al", "Al", "Al", "Al", "Al", "Al", "Al", "Al", "Al", "Al", "Al", "Al", "Al", "Al", "Al", "Al", "Al", "Al", "Al", "Al", "Al", "Al", "Al", "Al", "Al", "Al"], "cell": [[8.470856, 0.0, 0.0], [0.0, 8.470856, 0.0], [0.0, -1.976533, 22.169873]], "positions": [[0.699449, 6.490921, 17.264163], [2.109736, 0.40771, 17.626854], [0.69651, 2.856699, 18.503551], [2.109736, 5.140449, 19.206006], [0.685705, -0.912314, 19.886074], [2.109736, 1.415466, 20.393225], [0.699801, 3.797848, 21.190238], [2.109736, 6.138549, 21.811862], [0.7366, 2.044131, 0.369429], [2.109736, 4.337105, 0.670554], [0.71619, 6.485937, 1.971503], [2.109736, 8.918239, 2.193366], [0.686321, 2.070186, 3.97699], [2.109736, 4.318454, 3.228061], [0.732696, 5.829147, 5.308031], [2.109736, -0.342337, 4.732143], [0.697858, 2.116376, 15.944176], [2.109736, 4.555578, 15.643799], [0.698002, -1.633605, 14.617125], [2.109736, 0.684152, 14.027556], [0.698032, 3.109482, 13.404207], [2.109736, 5.384735, 12.724544], [0.69834, -0.712964, 11.975455], [2.109736, 1.652707, 11.392884], [0.698982, 3.969164, 10.691083], [2.109736, 6.310144, 10.042984], [0.699674, 0.223778, 9.361772], [2.109736, 2.549887, 8.67672], [0.701088, 4.908488, 8.01928], [2.109736, 7.249711, 7.396696], [0.697188, 1.107741, 6.673652], [2.109736, 3.474802, 6.03199], [3.520023, 6.490921, 17.264163], [4.931002, 0.416782, 17.642257], [3.522962, 2.856699, 18.503551], [4.939764, 5.123598, 19.18512], [3.533768, -0.912314, 19.886074], [4.946649, 1.412848, 20.386061], [3.519671, 3.797848, 21.190238], [4.933332, 6.048756, 21.844229], [3.482872, 2.044131, 0.369429], [4.872975, 4.301432, 0.896011], [3.503282, 6.485937, 1.971503], [4.940932, 9.003078, 2.166471], [3.533151, 2.070186, 3.97699], [4.958117, 4.461381, 3.498149], [3.486776, 5.829147, 5.308031], [4.932285, -0.366442, 4.685498], [3.521614, 2.116376, 15.944176], [4.933042, 4.556488, 15.651311], [3.52147, -1.633605, 14.617125], [4.93186, 0.682763, 14.021805], [3.52144, 3.109482, 13.404207], [4.93188, 5.38543, 12.722365], [3.521133, -0.712964, 11.975455], [4.932954, 1.651188, 11.396018], [3.52049, 3.969164, 10.691083], [4.93256, 6.310295, 10.034602], [3.519798, 0.223778, 9.361772], [4.933596, 2.542387, 8.695944], [3.518384, 4.908488, 8.01928], [4.921083, 7.253945, 7.384213], [3.522284, 1.107741, 6.673652], [4.926585, 3.462069, 6.085671], [6.345164, 6.498319, 17.24999], [7.759326, 0.416782, 17.642257], [6.345164, 2.860827, 18.475812], [7.750565, 5.123598, 19.18512], [6.345164, -0.955806, 19.866657], [7.743679, 1.412848, 20.386061], [6.345164, 3.741393, 21.22064], [7.756996, 6.048756, 21.844229], [6.345164, 2.026749, 0.293554], [7.817353, 4.301432, 0.896011], [6.345164, 6.528705, 2.007566], [7.749396, 9.003078, 2.166471], [6.345164, 2.087256, 3.990688], [7.732211, 4.461381, 3.498149], [6.345164, 5.858386, 5.420523], [7.758043, -0.366442, 4.685498], [6.345164, 2.111725, 15.931324], [7.757286, 4.556488, 15.651311], [6.345164, -1.634979, 14.609431], [7.758468, 0.682763, 14.021805], [6.345164, 3.112456, 13.403336], [7.758448, 5.38543, 12.722365], [6.345164, -0.712292, 11.971624], [7.757374, 1.651188, 11.396018], [6.345164, 3.969279, 10.696618], [7.757768, 6.310295, 10.034602], [6.345164, 0.21851, 9.356528], [7.756732, 2.542387, 8.695944], [6.345164, 4.904447, 8.035847], [7.769245, 7.253945, 7.384213], [6.345164, 1.097628, 6.670957], [7.763743, 3.462069, 6.085671]]}, "relaxed_by_dft_angstrom": {"symbols": ["Al", "Al", "Al", "Al", "Al", "Al", "Al", "Al", "Al", "Pt", "Al", "Al", "Al", "Al", "Al", "Al", "Al", "Al", "Al", "Al", "Al", "Al", "Al", "Al", "Al", "Al", "Al", "Al", "Al", "Al", "Al", "Al", "Al", "Al", "Al", "Al", "Al", "Al", "Al", "Al", "Al", "Al", "Al", "Al", "Al", "Al", "Al", "Al", "Al", "Al", "Al", "Al", "Al", "Al", "Al", "Al", "Al", "Al", "Al", "Al", "Al", "Al", "Al", "Al", "Al", "Al", "Al", "Al", "Al", "Al", "Al", "Al", "Al", "Al", "Al", "Al", "Al", "Al", "Al", "Al", "Al", "Al", "Al", "Al", "Al", "Al", "Al", "Al", "Al", "Al", "Al", "Al", "Al", "Al", "Al", "Al"], "cell": [[8.470856, 0.0, 0.0], [0.0, 8.470856, 0.0], [0.0, -1.976533, 22.169873]], "positions": [[0.699969, 6.450459, 17.237277], [2.109736, 0.391856, 17.707856], [0.696048, 2.870841, 18.519085], [2.109736, 5.158592, 19.195552], [0.691593, -0.920246, 19.87013], [2.109736, 1.416863, 20.40875], [0.702915, 3.785497, 21.200186], [2.109736, 6.123085, 21.814606], [0.73515, 2.047649, 0.348817], [2.109736, 4.36609, 0.689953], [0.715914, 6.534888, 1.980621], [2.109736, 8.950237, 2.193948], [0.689835, 2.064692, 4.024473], [2.109736, 4.333572, 3.253515], [0.725185, 5.82619, 5.286412], [2.109736, -0.343608, 4.730966], [0.699876, 2.092149, 15.960321], [2.109736, 4.516143, 15.564391], [0.699435, -1.616438, 14.610107], [2.109736, 0.697927, 14.026048], [0.698382, 3.097843, 13.390618], [2.109736, 5.391312, 12.718838], [0.698282, -0.715085, 11.983028], [2.109736, 1.640466, 11.383836], [0.698908, 3.980355, 10.698015], [2.109736, 6.316789, 10.038542], [0.70039, 0.217107, 9.356422], [2.109736, 2.555121, 8.690905], [0.70196, 4.914164, 8.012578], [2.109736, 7.247207, 7.381935], [0.700651, 1.128115, 6.677071], [2.109736, 3.483366, 6.031214], [3.519503, 6.450459, 17.237277], [4.932989, 0.393074, 17.712127], [3.523424, 2.870841, 18.519085], [4.934827, 5.144936, 19.185096], [3.527879, -0.920246, 19.87013], [4.950564, 1.396348, 20.379508], [3.516557, 3.785497, 21.200186], [4.930091, 6.043059, 21.855099], [3.484322, 2.047649, 0.348817], [4.865011, 4.303152, 0.882999], [3.503558, 6.534888, 1.980621], [4.937361, 9.028087, 2.178627], [3.529637, 2.064692, 4.024473], [4.960598, 4.45076, 3.490181], [3.494287, 5.82619, 5.286412], [4.932075, -0.359042, 4.700235], [3.519596, 2.092149, 15.960321], [4.931456, 4.515653, 15.569926], [3.520037, -1.616438, 14.610107], [4.931038, 0.695606, 14.023197], [3.52109, 3.097843, 13.390618], [4.931558, 5.39003, 12.71963], [3.52119, -0.715085, 11.983028], [4.93414, 1.639603, 11.38781], [3.520564, 3.980355, 10.698015], [4.932135, 6.317156, 10.034909], [3.519082, 0.217107, 9.356422], [4.931417, 2.548728, 8.705573], [3.517512, 4.914164, 8.012578], [4.922904, 7.249714, 7.380312], [3.518821, 1.128115, 6.677071], [4.930215, 3.4704, 6.079751], [6.345164, 6.448377, 17.232195], [7.757339, 0.393074, 17.712127], [6.345164, 2.883736, 18.491025], [7.755501, 5.144936, 19.185096], [6.345164, -0.969114, 19.853272], [7.739764, 1.396348, 20.379508], [6.345164, 3.738401, 21.233173], [7.760237, 6.043059, 21.855099], [6.345164, 2.02076, 0.297402], [7.825317, 4.303152, 0.882999], [6.345164, 6.565066, 1.971357], [7.752967, 9.028087, 2.178627], [6.345164, 2.075356, 4.034009], [7.72973, 4.45076, 3.490181], [6.345164, 5.852309, 5.38369], [7.758253, -0.359042, 4.700235], [6.345164, 2.087072, 15.952118], [7.758872, 4.515653, 15.569926], [6.345164, -1.617961, 14.610252], [7.75929, 0.695606, 14.023197], [6.345164, 3.098849, 13.392268], [7.75877, 5.39003, 12.71963], [6.345164, -0.71623, 11.980502], [7.756188, 1.639603, 11.38781], [6.345164, 3.980002, 10.702538], [7.758193, 6.317156, 10.034909], [6.345164, 0.212783, 9.351881], [7.758911, 2.548728, 8.705573], [6.345164, 4.909666, 8.031579], [7.767424, 7.249714, 7.380312], [6.345164, 1.116999, 6.676844], [7.760113, 3.4704, 6.079751]]}}, {"cell": "Σ9(221) tilt boundary with one Pt", "site": "interstitial, with like sites only 2.81 Å apart, 8 neighbours at 2.42–2.64 Å and the next at 3.56", "energy_from_the_grain_eV": -0.272, "k_mesh": [6, 6, 2], "energy_eV": -64413.00983283915, "stress_GPa": [[0.02, -0.0, -0.0], [-0.0, 0.0487, 0.169], [-0.0, 0.169, -1.2131]], "total_site_moment_bohr_magnetons": 0.0, "start_made_by": "relaxation in the learned potential PET-OMat", "start_angstrom": {"symbols": ["Al", "Al", "Al", "Al", "Al", "Al", "Al", "Al", "Al", "Al", "Al", "Al", "Al", "Al", "Al", "Al", "Al", "Al", "Al", "Al", "Al", "Al", "Al", "Al", "Al", "Al", "Al", "Al", "Al", "Al", "Al", "Al", "Al", "Al", "Al", "Al", "Al", "Al", "Al", "Al", "Al", "Al", "Al", "Al", "Al", "Al", "Al", "Al", "Al", "Al", "Al", "Al", "Al", "Al", "Al", "Al", "Al", "Al", "Al", "Al", "Al", "Al", "Al", "Al", "Al", "Al", "Al", "Al", "Al", "Al", "Al", "Al", "Al", "Al", "Al", "Al", "Al", "Al", "Al", "Al", "Al", "Al", "Al", "Al", "Al", "Al", "Al", "Al", "Al", "Al", "Al", "Al", "Al", "Al", "Al", "Al", "Pt"], "cell": [[8.470856, 0.0, 0.0], [0.0, 8.470856, 0.0], [0.0, -1.976533, 22.169873]], "positions": [[0.661303, 6.289324, 17.321997], [2.109264, 0.402659, 16.371021], [0.657355, 1.59169, 18.637901], [2.109264, 4.011886, 18.671972], [0.63697, -2.029754, 20.051393], [2.109264, 0.448984, 20.886433], [0.681444, 2.798043, 21.120179], [2.109264, 5.055783, 21.83523], [0.678494, 0.952585, 0.535274], [2.109264, 3.362109, 1.160413], [0.696611, 5.690804, 1.66735], [2.109264, 7.943432, 2.375132], [0.695689, 2.015282, 3.164327], [2.109264, 4.454928, 3.667038], [0.694332, 6.378476, 5.231143], [2.109264, 0.331242, 4.892006], [0.673763, 2.761254, 16.159711], [2.109264, 4.988071, 15.422314], [0.677197, -1.114089, 14.667613], [2.109264, 1.328825, 13.966511], [0.692964, 3.624047, 13.412444], [2.109264, 5.951954, 12.755887], [0.693424, -0.143069, 12.068212], [2.109264, 2.209102, 11.39202], [0.697812, 4.558386, 10.759693], [2.109264, 6.903723, 10.107556], [0.69653, 0.771993, 9.407136], [2.109264, 3.131794, 8.817345], [0.697064, 5.504662, 8.101902], [2.109264, 7.791314, 7.426482], [0.698219, 1.733464, 6.800601], [2.109264, 4.04796, 6.23952], [3.557225, 6.289324, 17.321997], [4.959576, 0.275334, 16.624379], [3.561173, 1.59169, 18.637901], [4.932151, 4.199363, 18.785516], [3.581559, -2.029754, 20.051393], [4.965697, 0.369266, 20.698832], [3.537085, 2.798043, 21.120179], [4.957013, 5.068861, 21.868314], [3.540035, 0.952585, 0.535274], [4.935895, 3.344351, 1.071031], [3.521917, 5.690804, 1.66735], [4.932615, 7.932148, 2.411949], [3.522839, 2.015282, 3.164327], [4.929098, 4.424604, 3.642497], [3.524196, 6.378476, 5.231143], [4.932774, 0.333752, 4.907053], [3.544766, 2.761254, 16.159711], [4.951932, 5.005185, 15.389252], [3.541331, -1.114089, 14.667613], [4.934736, 1.295573, 14.082469], [3.525564, 3.624047, 13.412444], [4.93744, 5.950607, 12.72907], [3.525105, -0.143069, 12.068212], [4.931685, 2.194608, 11.425001], [3.520716, 4.558386, 10.759693], [4.933394, 6.903929, 10.098409], [3.521999, 0.771993, 9.407136], [4.932766, 3.127707, 8.825381], [3.521464, 5.504662, 8.101902], [4.934831, 7.789259, 7.427526], [3.52031, 1.733464, 6.800601], [4.933441, 4.050404, 6.232249], [6.344692, 6.385906, 17.340947], [7.729808, 0.275334, 16.624379], [6.344692, 1.654122, 18.638772], [7.757234, 4.199363, 18.785516], [6.344692, -1.943427, 19.995669], [7.723688, 0.369266, 20.698832], [6.344692, 2.799881, 21.154349], [7.732371, 5.068861, 21.868314], [6.344692, 0.950389, 0.55666], [7.75349, 3.344351, 1.071031], [6.344692, 5.681386, 1.692039], [7.756769, 7.932148, 2.411949], [6.344692, 2.012544, 3.16347], [7.760287, 4.424604, 3.642497], [6.344692, 6.375965, 5.204382], [7.756611, 0.333752, 4.907053], [6.344692, 2.757271, 16.13829], [7.737452, 5.005185, 15.389252], [6.344692, -1.1059, 14.656128], [7.754648, 1.295573, 14.082469], [6.344692, 3.606269, 13.401807], [7.751945, 5.950607, 12.72907], [6.344692, -0.137538, 12.068576], [7.7577, 2.194608, 11.425001], [6.344692, 4.554448, 10.75508], [7.75599, 6.903929, 10.098409], [6.344692, 0.774431, 9.410232], [7.756619, 3.127707, 8.825381], [6.344692, 5.503469, 8.099183], [7.754553, 7.789259, 7.427526], [6.344692, 1.736297, 6.802964], [7.755943, 4.050404, 6.232249], [2.109264, -0.572538, 18.646228]]}, "relaxed_by_dft_angstrom": {"symbols": ["Al", "Al", "Al", "Al", "Al", "Al", "Al", "Al", "Al", "Al", "Al", "Al", "Al", "Al", "Al", "Al", "Al", "Al", "Al", "Al", "Al", "Al", "Al", "Al", "Al", "Al", "Al", "Al", "Al", "Al", "Al", "Al", "Al", "Al", "Al", "Al", "Al", "Al", "Al", "Al", "Al", "Al", "Al", "Al", "Al", "Al", "Al", "Al", "Al", "Al", "Al", "Al", "Al", "Al", "Al", "Al", "Al", "Al", "Al", "Al", "Al", "Al", "Al", "Al", "Al", "Al", "Al", "Al", "Al", "Al", "Al", "Al", "Al", "Al", "Al", "Al", "Al", "Al", "Al", "Al", "Al", "Al", "Al", "Al", "Al", "Al", "Al", "Al", "Al", "Al", "Al", "Al", "Al", "Al", "Al", "Al", "Pt"], "cell": [[8.470856, 0.0, 0.0], [0.0, 8.470856, 0.0], [0.0, -1.976533, 22.169873]], "positions": [[0.660532, 6.290035, 17.3089], [2.109264, 0.416532, 16.434858], [0.662073, 1.631296, 18.650699], [2.109264, 4.032657, 18.669137], [0.636854, -2.047442, 20.030272], [2.109264, 0.449007, 20.858524], [0.680254, 2.813758, 21.135075], [2.109264, 5.069721, 21.845928], [0.683204, 0.964065, 0.528622], [2.109264, 3.365705, 1.134916], [0.6954, 5.701735, 1.677521], [2.109264, 7.953152, 2.383192], [0.698488, 2.004395, 3.173262], [2.109264, 4.443039, 3.654432], [0.695413, 6.383006, 5.243289], [2.109264, 0.332308, 4.896686], [0.673063, 2.75719, 16.158114], [2.109264, 4.983928, 15.40724], [0.681492, -1.10423, 14.677567], [2.109264, 1.316447, 13.988587], [0.69347, 3.616438, 13.401778], [2.109264, 5.955287, 12.751077], [0.69494, -0.148996, 12.068459], [2.109264, 2.198168, 11.396788], [0.696935, 4.557691, 10.758484], [2.109264, 6.898596, 10.099716], [0.697507, 0.767021, 9.408751], [2.109264, 3.12829, 8.816844], [0.698919, 5.497126, 8.093138], [2.109264, 7.784251, 7.428232], [0.698079, 1.726746, 6.79992], [2.109264, 4.036369, 6.231663], [3.557996, 6.290035, 17.3089], [4.953655, 0.276107, 16.689211], [3.556456, 1.631296, 18.650699], [4.94456, 4.194187, 18.736144], [3.581674, -2.047442, 20.030272], [4.957415, 0.364672, 20.678212], [3.538274, 2.813758, 21.135075], [4.955971, 5.085274, 21.869486], [3.535324, 0.964065, 0.528622], [4.934369, 3.354131, 1.054282], [3.523128, 5.701735, 1.677521], [4.932421, 7.948183, 2.403109], [3.52004, 2.004395, 3.173262], [4.927618, 4.414282, 3.636195], [3.523116, 6.383006, 5.243289], [4.932493, 0.332873, 4.905844], [3.545465, 2.75719, 16.158114], [4.951124, 4.99433, 15.384312], [3.537036, -1.10423, 14.677567], [4.932796, 1.286379, 14.096726], [3.525059, 3.616438, 13.401778], [4.93693, 5.955171, 12.73918], [3.523588, -0.148996, 12.068459], [4.929673, 2.185053, 11.426753], [3.521593, 4.557691, 10.758484], [4.932348, 6.897882, 10.093131], [3.521021, 0.767021, 9.408751], [4.931447, 3.124864, 8.82611], [3.519609, 5.497126, 8.093138], [4.934631, 7.784385, 7.426676], [3.520449, 1.726746, 6.79992], [4.933192, 4.041711, 6.228908], [6.344692, 6.375321, 17.332215], [7.735729, 0.276107, 16.689211], [6.344692, 1.667628, 18.651976], [7.744824, 4.194187, 18.736144], [6.344692, -1.949381, 19.985848], [7.731969, 0.364672, 20.678212], [6.344692, 2.818773, 21.154498], [7.733414, 5.085274, 21.869486], [6.344692, 0.972181, 0.539209], [7.755015, 3.354131, 1.054282], [6.344692, 5.690902, 1.698329], [7.756963, 7.948183, 2.403109], [6.344692, 1.999284, 3.165897], [7.761766, 4.414282, 3.636195], [6.344692, 6.382535, 5.222465], [7.756891, 0.332873, 4.905844], [6.344692, 2.747267, 16.141884], [7.73826, 4.99433, 15.384312], [6.344692, -1.094854, 14.67702], [7.756588, 1.286379, 14.096726], [6.344692, 3.600828, 13.393059], [7.752455, 5.955171, 12.73918], [6.344692, -0.14504, 12.07548], [7.759712, 2.185053, 11.426753], [6.344692, 4.553434, 10.755456], [7.757036, 6.897882, 10.093131], [6.344692, 0.767229, 9.414998], [7.757937, 3.124864, 8.82611], [6.344692, 5.498052, 8.0927], [7.754753, 7.784385, 7.426676], [6.344692, 1.728375, 6.805733], [7.756192, 4.041711, 6.228908], [2.109264, -0.581782, 18.64242]]}}, {"cell": "clean Σ5(100) twist boundary", "dft_version": "0.2.0", "k_mesh": [6, 6, 3], "energy_eV": -54036.166328164334, "stress_GPa": [[-0.0822, -0.0, -0.0], [-0.0, -0.0822, -0.0], [-0.0, -0.0, 0.0607]], "total_site_moment_bohr_magnetons": 0.0, "start_made_by": "relaxation in the learned potential PET-OMat", "start_angstrom": {"symbols": ["Al", "Al", "Al", "Al", "Al", "Al", "Al", "Al", "Al", "Al", "Al", "Al", "Al", "Al", "Al", "Al", "Al", "Al", "Al", "Al", "Al", "Al", "Al", "Al", "Al", "Al", "Al", "Al", "Al", "Al", "Al", "Al", "Al", "Al", "Al", "Al", "Al", "Al", "Al", "Al", "Al", "Al", "Al", "Al", "Al", "Al", "Al", "Al", "Al", "Al", "Al", "Al", "Al", "Al", "Al", "Al", "Al", "Al", "Al", "Al", "Al", "Al", "Al", "Al", "Al", "Al", "Al", "Al", "Al", "Al", "Al", "Al", "Al", "Al", "Al", "Al", "Al", "Al", "Al", "Al", "Al", "Al", "Al", "Al", "Al", "Al", "Al", "Al", "Al", "Al", "Al", "Al", "Al", "Al", "Al", "Al", "Al", "Al", "Al", "Al"], "cell": [[8.470856, -2.823619, 0.0], [2.823619, 8.470856, 0.0], [0.0, 0.0, 20.58118]], "positions": [[8.517348, 2.844556, 16.66995], [2.781932, 2.82742, 16.66995], [2.834589, 5.615518, 16.66995], [8.473259, -2.81125, 16.311256], [8.464691, 0.056458, 16.66995], [9.920621, 4.264508, 18.564726], [4.254542, 4.212245, 18.564726], [7.044739, 1.459731, 18.564726], [1.37866, 1.407468, 18.564726], [9.885069, 1.424179, 18.669781], [8.473259, -2.81125, 0.010575], [8.441166, 0.01329, 0.010575], [8.47418, 2.868081, 0.010575], [2.8251, 2.803895, 0.010575], [2.858114, 5.658686, 0.010575], [1.37866, 1.407468, 2.037605], [9.885069, 1.424179, 1.93255], [9.920621, 4.264508, 2.037605], [4.254542, 4.212245, 2.037605], [7.044739, 1.459731, 2.037605], [2.781932, 2.82742, 3.932381], [2.834589, 5.615518, 3.932381], [5.64964, 2.835988, 4.291075], [8.464691, 0.056458, 3.932381], [8.517348, 2.844556, 3.932381], [3.141691, 6.536823, 14.222971], [8.15759, -0.864847, 14.222971], [7.596043, 3.151658, 14.222971], [9.885069, 1.424179, 14.581665], [3.703238, 2.520319, 14.222971], [7.943236, 1.160232, 12.328196], [1.678159, 2.305965, 12.328196], [9.621122, 3.366012, 12.328196], [3.356045, 4.511744, 12.328196], [5.64964, 2.835988, 12.22314], [9.885069, 1.424179, 10.301166], [3.654588, 2.527399, 10.301166], [3.13461, 6.488174, 10.301166], [8.16467, -0.816198, 10.301166], [7.644692, 3.144577, 10.301166], [3.356045, 4.511744, 8.274135], [8.473259, -2.81125, 8.379191], [7.943236, 1.160232, 8.274135], [1.678159, 2.305965, 8.274135], [9.621122, 3.366012, 8.274135], [8.15759, -0.864847, 6.37936], [7.596043, 3.151658, 6.37936], [9.885069, 1.424179, 6.020666], [3.703238, 2.520319, 6.37936], [3.141691, 6.536823, 6.37936], [2.870111, 0.020937, 16.66995], [8.42917, 5.651039, 16.66995], [5.658208, -0.03172, 16.66995], [5.64964, 2.835988, 16.311256], [5.641073, 5.703696, 16.66995], [4.273384, 1.44089, 18.564726], [7.078161, -1.434993, 18.564726], [4.22112, 7.106969, 18.564726], [7.025897, 4.231086, 18.564726], [4.237831, -1.39944, 18.669781], [5.64964, 2.835988, 0.010575], [5.617548, 5.660528, 0.010575], [2.826943, 0.044462, 0.010575], [8.472338, 5.627514, 0.010575], [5.681733, 0.011448, 0.010575], [7.025897, 4.231086, 2.037605], [4.237831, -1.39944, 1.93255], [4.273384, 1.44089, 2.037605], [7.078161, -1.434993, 2.037605], [4.22112, 7.106969, 2.037605], [8.42917, 5.651039, 3.932381], [5.658208, -0.03172, 3.932381], [0.002403, 0.012369, 4.291075], [5.641073, 5.703696, 3.932381], [2.870111, 0.020937, 3.932381], [5.96531, 0.889586, 14.222971], [5.333971, 4.782391, 14.222971], [1.948805, 0.328039, 14.222971], [4.237831, -1.39944, 14.581665], [9.350475, 5.343937, 14.222971], [5.119617, 6.80747, 12.328196], [7.325396, 5.129583, 12.328196], [3.973885, 0.542393, 12.328196], [6.179664, -1.135494, 12.328196], [0.002403, 0.012369, 12.22314], [4.237831, -1.39944, 10.301166], [9.301826, 5.351018, 10.301166], [5.958229, 0.840936, 10.301166], [5.341052, 4.83104, 10.301166], [1.997455, 0.320958, 10.301166], [6.179664, -1.135494, 8.274135], [5.64964, 2.835988, 8.379191], [5.119617, 6.80747, 8.274135], [7.325396, 5.129583, 8.274135], [3.973885, 0.542393, 8.274135], [5.333971, 4.782391, 6.37936], [1.948805, 0.328039, 6.37936], [4.237831, -1.39944, 6.020666], [9.350475, 5.343937, 6.37936], [5.96531, 0.889586, 6.37936]]}, "relaxed_by_dft_angstrom": {"symbols": ["Al", "Al", "Al", "Al", "Al", "Al", "Al", "Al", "Al", "Al", "Al", "Al", "Al", "Al", "Al", "Al", "Al", "Al", "Al", "Al", "Al", "Al", "Al", "Al", "Al", "Al", "Al", "Al", "Al", "Al", "Al", "Al", "Al", "Al", "Al", "Al", "Al", "Al", "Al", "Al", "Al", "Al", "Al", "Al", "Al", "Al", "Al", "Al", "Al", "Al", "Al", "Al", "Al", "Al", "Al", "Al", "Al", "Al", "Al", "Al", "Al", "Al", "Al", "Al", "Al", "Al", "Al", "Al", "Al", "Al", "Al", "Al", "Al", "Al", "Al", "Al", "Al", "Al", "Al", "Al", "Al", "Al", "Al", "Al", "Al", "Al", "Al", "Al", "Al", "Al", "Al", "Al", "Al", "Al", "Al", "Al", "Al", "Al", "Al", "Al"], "cell": [[8.470856, -2.823619, 0.0], [2.823619, 8.470856, 0.0], [0.0, 0.0, 20.58118]], "positions": [[8.516892, 2.835387, 16.662314], [2.782389, 2.836589, 16.662314], [2.825421, 5.615974, 16.662314], [8.473259, -2.811249, 16.359196], [8.47386, 0.056002, 16.662314], [9.909725, 4.260943, 18.573908], [4.250977, 4.223141, 18.573908], [7.048304, 1.448835, 18.573908], [1.389556, 1.411033, 18.573908], [9.885068, 1.424179, 18.658242], [8.473259, -2.811249, 0.010576], [8.453695, 0.012795, 0.010576], [8.473685, 2.855552, 0.010576], [2.825596, 2.816424, 0.010576], [2.845586, 5.659181, 0.010576], [1.389556, 1.411033, 2.028423], [9.885068, 1.424179, 1.944089], [9.909725, 4.260943, 2.028423], [4.250977, 4.223141, 2.028423], [7.048304, 1.448835, 2.028423], [2.782389, 2.836589, 3.940017], [2.825421, 5.615974, 3.940017], [5.64964, 2.835988, 4.243135], [8.47386, 0.056002, 3.940017], [8.516892, 2.835387, 3.940017], [3.134082, 6.541959, 14.230607], [8.165199, -0.869983, 14.230607], [7.590907, 3.144048, 14.230607], [9.885068, 1.424179, 14.533725], [3.708374, 2.527928, 14.230607], [7.933846, 1.153654, 12.319013], [1.684737, 2.296575, 12.319013], [9.614544, 3.375401, 12.319013], [3.365435, 4.518322, 12.319013], [5.64964, 2.835988, 12.234679], [9.885068, 1.424179, 10.301166], [3.66171, 2.53772, 10.301166], [3.12429, 6.495295, 10.301166], [8.174991, -0.823319, 10.301166], [7.637571, 3.134256, 10.301166], [3.365435, 4.518322, 8.283318], [8.473259, -2.811249, 8.367652], [7.933846, 1.153654, 8.283318], [1.684737, 2.296575, 8.283318], [9.614544, 3.375401, 8.283318], [8.165199, -0.869983, 6.371724], [7.590907, 3.144048, 6.371724], [9.885068, 1.424179, 6.068606], [3.708374, 2.527928, 6.371724], [3.134082, 6.541959, 6.371724], [2.869654, 0.011768, 16.662314], [8.429627, 5.660208, 16.662314], [5.649039, -0.031263, 16.662314], [5.64964, 2.835988, 16.359196], [5.650242, 5.703239, 16.662314], [4.262487, 1.437325, 18.573908], [7.074596, -1.424096, 18.573908], [4.224685, 7.096072, 18.573908], [7.036793, 4.234651, 18.573908], [4.237831, -1.39944, 18.658242], [5.64964, 2.835988, 0.010576], [5.630077, 5.660033, 0.010576], [2.826447, 0.031933, 0.010576], [8.472833, 5.640043, 0.010576], [5.669204, 0.011943, 0.010576], [7.036793, 4.234651, 2.028423], [4.237831, -1.39944, 1.944089], [4.262487, 1.437325, 2.028423], [7.074596, -1.424096, 2.028423], [4.224685, 7.096072, 2.028423], [8.429627, 5.660208, 3.940017], [5.649039, -0.031263, 3.940017], [0.002403, 0.01237, 4.243135], [5.650242, 5.703239, 3.940017], [2.869654, 0.011768, 3.940017], [5.957701, 0.894722, 14.230607], [5.34158, 4.777254, 14.230607], [1.943669, 0.32043, 14.230607], [4.237831, -1.39944, 14.533725], [9.355611, 5.351546, 14.230607], [5.110227, 6.800892, 12.319013], [7.331974, 5.120194, 12.319013], [3.967307, 0.551783, 12.319013], [6.189053, -1.128916, 12.319013], [0.002403, 0.01237, 12.234679], [4.237831, -1.39944, 10.301166], [9.308947, 5.361338, 10.301166], [5.947909, 0.848057, 10.301166], [5.351372, 4.823919, 10.301166], [1.990334, 0.310638, 10.301166], [6.189053, -1.128916, 8.283318], [5.64964, 2.835988, 8.367652], [5.110227, 6.800892, 8.283318], [7.331974, 5.120194, 8.283318], [3.967307, 0.551783, 8.283318], [5.34158, 4.777254, 6.371724], [1.943669, 0.32043, 6.371724], [4.237831, -1.39944, 6.068606], [9.355611, 5.351546, 6.371724], [5.957701, 0.894722, 6.371724]]}}, {"cell": "Σ5(100) twist boundary with one Pt", "site": "in place of one Al, 0.4 Å from site 1, with like sites only 2.62 Å apart, 9 neighbours at 2.57–2.68 Å and the next at 3.59", "energy_from_the_grain_eV": -0.55, "k_mesh": [6, 6, 3], "energy_eV": -66035.14493553678, "stress_GPa": [[0.2136, 0.0132, -0.4282], [0.0132, 0.1863, 0.1735], [-0.4282, 0.1735, 0.2545]], "total_site_moment_bohr_magnetons": 0.0, "start_made_by": "relaxation in the learned potential PET-OMat", "start_angstrom": {"symbols": ["Al", "Al", "Al", "Al", "Al", "Al", "Al", "Al", "Al", "Al", "Al", "Al", "Al", "Al", "Al", "Al", "Al", "Al", "Al", "Al", "Al", "Al", "Al", "Al", "Al", "Al", "Al", "Al", "Al", "Al", "Al", "Al", "Al", "Al", "Al", "Al", "Al", "Al", "Al", "Al", "Al", "Al", "Al", "Al", "Al", "Al", "Pt", "Al", "Al", "Al", "Al", "Al", "Al", "Al", "Al", "Al", "Al", "Al", "Al", "Al", "Al", "Al", "Al", "Al", "Al", "Al", "Al", "Al", "Al", "Al", "Al", "Al", "Al", "Al", "Al", "Al", "Al", "Al", "Al", "Al", "Al", "Al", "Al", "Al", "Al", "Al", "Al", "Al", "Al", "Al", "Al", "Al", "Al", "Al", "Al", "Al", "Al", "Al", "Al", "Al"], "cell": [[8.470856, -2.823619, 0.0], [2.823619, 8.470856, 0.0], [0.0, 0.0, 20.58118]], "positions": [[8.408653, 2.892333, 16.688587], [2.680178, 2.890285, 16.655757], [2.672361, 5.683195, 16.699803], [8.434675, -2.760546, 16.390486], [8.319971, 0.120792, 16.610664], [9.762224, 4.33578, 18.601869], [4.109446, 4.296334, 18.57747], [6.908329, 1.517227, 18.590805], [1.244107, 1.489551, 18.568428], [9.725287, 1.474484, 18.659642], [8.30591, -2.740855, 0.023466], [8.289438, 0.087482, 0.021651], [8.299495, 2.931609, 0.032728], [2.644175, 2.908596, 0.030419], [2.653601, 5.729579, 0.019299], [1.214524, 1.503052, 2.036199], [9.655859, 1.513307, 2.017602], [9.679226, 4.327041, 2.064389], [4.02875, 4.332082, 2.027006], [6.890466, 1.552141, 2.058291], [2.5534, 2.900242, 3.985485], [2.55608, 5.710915, 3.9444], [5.360787, 2.921702, 4.012235], [8.249243, 0.130309, 4.005237], [8.208576, 2.975273, 4.243505], [3.293411, 6.470759, 14.281264], [8.319099, -0.938482, 14.20534], [7.689176, 3.082612, 14.201531], [9.956356, 1.420788, 14.512109], [3.794489, 2.468406, 14.27465], [8.079342, 1.070551, 12.322], [1.833518, 2.22446, 12.288542], [9.779297, 3.324894, 12.352966], [3.511299, 4.454073, 12.329528], [5.757797, 2.745889, 12.251483], [10.06289, 1.375811, 10.311674], [3.807917, 2.475522, 10.280975], [3.341662, 6.408705, 10.302088], [8.337315, -0.944083, 10.294656], [7.807424, 3.059722, 10.395422], [3.631495, 4.440241, 8.187355], [8.602146, -2.917161, 8.312088], [8.116462, 1.02053, 8.365174], [1.888092, 2.264026, 8.265067], [9.888185, 3.30672, 8.349409], [8.356881, -0.984955, 6.377317], [7.886358, 3.045457, 6.772798], [9.920722, 1.457539, 6.143685], [3.863061, 2.450663, 6.278396], [3.428403, 6.426827, 6.291565], [2.766245, 0.068649, 16.689334], [8.331634, 5.71307, 16.651435], [5.500346, 0.039813, 16.702322], [5.606437, 2.888105, 16.386187], [5.500878, 5.766783, 16.615437], [4.117564, 1.51724, 18.604466], [6.936655, -1.35125, 18.576469], [4.082587, 7.157816, 18.584973], [6.895873, 4.313278, 18.570489], [4.088099, -1.350946, 18.659772], [5.495427, 2.922372, 0.023792], [5.458991, 5.7226, 0.020789], [2.646578, 0.099745, 0.000726], [8.304562, 5.718307, 0.022778], [5.498409, 0.084812, 0.02699], [6.862064, 4.324759, 2.085058], [4.027275, -1.348332, 1.950314], [4.054685, 1.511008, 1.980786], [6.903243, -1.331648, 2.027756], [4.018966, 7.168068, 2.025294], [8.266546, 5.800407, 3.934793], [5.434249, 0.079012, 3.904282], [-0.100497, 0.084913, 4.175426], [5.388323, 5.790274, 4.017955], [2.706866, 0.067989, 3.916728], [6.100195, 0.823073, 14.276587], [5.488284, 4.716146, 14.208637], [2.047979, 0.256894, 14.201418], [4.30656, -1.396722, 14.516874], [9.457217, 5.298097, 14.276804], [5.25875, 6.738226, 12.301647], [7.4813, 5.084219, 12.323877], [4.106474, 0.50391, 12.320645], [6.335401, -1.18545, 12.329974], [0.143281, -0.083779, 12.237511], [4.409248, -1.41857, 10.298449], [9.469874, 5.301078, 10.308017], [6.127648, 0.774503, 10.292872], [5.545959, 4.717775, 10.294496], [2.149757, 0.231832, 10.235344], [6.359028, -1.186797, 8.168958], [5.835188, 2.732104, 8.368003], [5.325258, 6.671996, 8.256554], [7.551014, 5.063554, 8.358994], [4.204169, 0.511306, 8.215539], [5.787324, 4.550057, 6.275717], [2.097619, 0.242286, 6.426758], [4.369053, -1.378552, 6.121765], [9.430374, 5.135867, 6.240864], [6.343698, 1.029233, 6.161729]]}, "relaxed_by_dft_angstrom": {"symbols": ["Al", "Al", "Al", "Al", "Al", "Al", "Al", "Al", "Al", "Al", "Al", "Al", "Al", "Al", "Al", "Al", "Al", "Al", "Al", "Al", "Al", "Al", "Al", "Al", "Al", "Al", "Al", "Al", "Al", "Al", "Al", "Al", "Al", "Al", "Al", "Al", "Al", "Al", "Al", "Al", "Al", "Al", "Al", "Al", "Al", "Al", "Pt", "Al", "Al", "Al", "Al", "Al", "Al", "Al", "Al", "Al", "Al", "Al", "Al", "Al", "Al", "Al", "Al", "Al", "Al", "Al", "Al", "Al", "Al", "Al", "Al", "Al", "Al", "Al", "Al", "Al", "Al", "Al", "Al", "Al", "Al", "Al", "Al", "Al", "Al", "Al", "Al", "Al", "Al", "Al", "Al", "Al", "Al", "Al", "Al", "Al", "Al", "Al", "Al", "Al"], "cell": [[8.470856, -2.823619, 0.0], [2.823619, 8.470856, 0.0], [0.0, 0.0, 20.58118]], "positions": [[8.3937, 2.889272, 16.702916], [2.674673, 2.883098, 16.650415], [2.670394, 5.678022, 16.689199], [8.397085, -2.761738, 16.394865], [8.312453, 0.125552, 16.617229], [9.760933, 4.33028, 18.596197], [4.104532, 4.291055, 18.571206], [6.896997, 1.512476, 18.592796], [1.23779, 1.488718, 18.572605], [9.72798, 1.473635, 18.658174], [8.306061, -2.740655, 0.023317], [8.289456, 0.085555, 0.020115], [8.305474, 2.929267, 0.028433], [2.654545, 2.899897, 0.022183], [2.662536, 5.724541, 0.022016], [1.218866, 1.500304, 2.032137], [9.676462, 1.504913, 1.999513], [9.705856, 4.326449, 2.062597], [4.05187, 4.313779, 2.033919], [6.890886, 1.539756, 2.052493], [2.583563, 2.892147, 3.972233], [2.595205, 5.689593, 3.934205], [5.408079, 2.919861, 4.087849], [8.259941, 0.120023, 3.989634], [8.25624, 2.955367, 4.17294], [3.300485, 6.484965, 14.278224], [8.32002, -0.936667, 14.214878], [7.705939, 3.087208, 14.211608], [9.972728, 1.409162, 14.515411], [3.806669, 2.472371, 14.268978], [8.090856, 1.077594, 12.326094], [1.83801, 2.233202, 12.294402], [9.777125, 3.330245, 12.347915], [3.515013, 4.459396, 12.331521], [5.776888, 2.751103, 12.257674], [10.05299, 1.375241, 10.304976], [3.810555, 2.483681, 10.288689], [3.324947, 6.414075, 10.29863], [8.330842, -0.927884, 10.296022], [7.805176, 3.062393, 10.379574], [3.587473, 4.448468, 8.205513], [8.605803, -2.916335, 8.322267], [8.106164, 1.050836, 8.339994], [1.857307, 2.257614, 8.268722], [9.839365, 3.304221, 8.324575], [8.338026, -0.98639, 6.372312], [7.859266, 3.049618, 6.706276], [9.919345, 1.43782, 6.11024], [3.835893, 2.467741, 6.300901], [3.408984, 6.445982, 6.30187], [2.746977, 0.067481, 16.69771], [8.321477, 5.702683, 16.645822], [5.493822, 0.033647, 16.694573], [5.577422, 2.888361, 16.390906], [5.495843, 5.772251, 16.621703], [4.115181, 1.512346, 18.598993], [6.929082, -1.357211, 18.571174], [4.072796, 7.153058, 18.589997], [6.890599, 4.311301, 18.574769], [4.087701, -1.352076, 18.659259], [5.493783, 2.91757, 0.024606], [5.46208, 5.721055, 0.019524], [2.65623, 0.099129, 0.006542], [8.312031, 5.710241, 0.021493], [5.505485, 0.078104, 0.021016], [6.867951, 4.318395, 2.078373], [4.049624, -1.345613, 1.946165], [4.078891, 1.513782, 1.991094], [6.909189, -1.342224, 2.034], [4.034761, 7.16537, 2.023763], [8.2829, 5.791866, 3.935793], [5.45409, 0.084258, 3.910467], [-0.103873, 0.063194, 4.19956], [5.421038, 5.797195, 4.012521], [2.715917, 0.080475, 3.898556], [6.11617, 0.831749, 14.279104], [5.488379, 4.715587, 14.218887], [2.065906, 0.262962, 14.195041], [4.324348, -1.410613, 14.515902], [9.458242, 5.301082, 14.270115], [5.261587, 6.73556, 12.299855], [7.477789, 5.076341, 12.326244], [4.11827, 0.500366, 12.318723], [6.339255, -1.184791, 12.328795], [0.147097, -0.068385, 12.233484], [4.413107, -1.433175, 10.292187], [9.464364, 5.293344, 10.306206], [6.124344, 0.78029, 10.299012], [5.533169, 4.731404, 10.300587], [2.154351, 0.241537, 10.267977], [6.351984, -1.189609, 8.193722], [5.833765, 2.749935, 8.372996], [5.319793, 6.695951, 8.258336], [7.535707, 5.051702, 8.340203], [4.184461, 0.52082, 8.23129], [5.728401, 4.594781, 6.316786], [2.099713, 0.257794, 6.407272], [4.370839, -1.372774, 6.094046], [9.425184, 5.151002, 6.268036], [6.295549, 0.996228, 6.215258]]}}, {"cell": "Σ5(100) twist boundary with one Pt", "site": "in place of one Al, 0.2 Å from site 3, with like sites only 2.79 Å apart, 12 neighbours at 2.63–2.96 Å and the next at 3.99", "energy_from_the_grain_eV": -0.042, "k_mesh": [6, 6, 3], "energy_eV": -66034.6355942701, "stress_GPa": [[0.1564, -0.0298, 0.0731], [-0.0298, 0.1684, -0.046], [0.0731, -0.046, 0.2992]], "total_site_moment_bohr_magnetons": 0.0, "start_made_by": "relaxation in the learned potential PET-OMat", "start_angstrom": {"symbols": ["Al", "Al", "Al", "Al", "Al", "Al", "Al", "Al", "Al", "Al", "Al", "Al", "Al", "Al", "Al", "Al", "Al", "Al", "Al", "Al", "Al", "Al", "Al", "Al", "Al", "Al", "Al", "Al", "Al", "Al", "Al", "Al", "Al", "Al", "Al", "Al", "Al", "Al", "Al", "Al", "Al", "Al", "Pt", "Al", "Al", "Al", "Al", "Al", "Al", "Al", "Al", "Al", "Al", "Al", "Al", "Al", "Al", "Al", "Al", "Al", "Al", "Al", "Al", "Al", "Al", "Al", "Al", "Al", "Al", "Al", "Al", "Al", "Al", "Al", "Al", "Al", "Al", "Al", "Al", "Al", "Al", "Al", "Al", "Al", "Al", "Al", "Al", "Al", "Al", "Al", "Al", "Al", "Al", "Al", "Al", "Al", "Al", "Al", "Al", "Al"], "cell": [[8.470856, -2.823619, 0.0], [2.823619, 8.470856, 0.0], [0.0, 0.0, 20.58118]], "positions": [[8.536546, 2.834197, 16.657445], [2.800856, 2.83424, 16.673251], [2.853963, 5.610313, 16.659111], [8.478173, -2.815081, 16.36459], [8.501833, 0.050953, 16.670362], [9.935093, 4.252437, 18.579637], [4.275567, 4.216714, 18.582231], [7.074348, 1.442897, 18.580648], [1.415367, 1.402912, 18.585127], [9.911986, 1.422016, 18.666358], [8.50064, -2.819877, 0.02232], [8.484891, 0.005449, 0.022252], [8.503082, 2.845139, 0.023216], [2.854332, 2.805933, 0.023408], [2.876318, 5.652942, 0.022142], [1.428961, 1.397093, 2.043725], [9.922873, 1.417095, 1.96], [9.940059, 4.248663, 2.04432], [4.280497, 4.213729, 2.042033], [7.076171, 1.436707, 2.037462], [2.811317, 2.823259, 3.971764], [2.861734, 5.602185, 3.964492], [5.65077, 2.817278, 4.261901], [8.514322, 0.036941, 3.92595], [8.537993, 2.823489, 3.94127], [3.099091, 6.562463, 14.225765], [8.141808, -0.85473, 14.232444], [7.568847, 3.144951, 14.230433], [9.875974, 1.425602, 14.527105], [3.688973, 2.536969, 14.229475], [7.901454, 1.161251, 12.304478], [1.654663, 2.310102, 12.31213], [9.576053, 3.385767, 12.308381], [3.332501, 4.534828, 12.321819], [5.619945, 2.849335, 12.232104], [9.825599, 1.436928, 10.283455], [3.626287, 2.563758, 10.291035], [3.079736, 6.512266, 10.295274], [8.136558, -0.774797, 10.27525], [7.607564, 3.107152, 10.281402], [3.382392, 4.547385, 8.310839], [8.45445, -2.782703, 8.381541], [7.96692, 1.218886, 7.986898], [1.611602, 2.373404, 8.276273], [9.564569, 3.348539, 8.280889], [8.118756, -0.85437, 6.346209], [7.565652, 3.202785, 6.333569], [9.843756, 1.440672, 6.077374], [3.692141, 2.559412, 6.425083], [3.098242, 6.550326, 6.399663], [2.889243, 0.007633, 16.663307], [8.449129, 5.658972, 16.679214], [5.676249, -0.036116, 16.66208], [5.655462, 2.827554, 16.360981], [5.679468, 5.695308, 16.677773], [4.287782, 1.429967, 18.57864], [7.100783, -1.42861, 18.584588], [4.249944, 7.090285, 18.580117], [7.06252, 4.224562, 18.586782], [4.264854, -1.401297, 18.668592], [5.673071, 2.825606, 0.023767], [5.660844, 5.653153, 0.021954], [2.857561, 0.022567, 0.021584], [8.500312, 5.630189, 0.022327], [5.697817, 0.003711, 0.024618], [7.06528, 4.223843, 2.041412], [4.269997, -1.404675, 1.963817], [4.294796, 1.42286, 2.057754], [7.104278, -1.437674, 2.040665], [4.258855, 7.087159, 2.04403], [8.455524, 5.654325, 3.958804], [5.701496, -0.044462, 3.978107], [0.01395, -0.024625, 4.24877], [5.682911, 5.69106, 3.950874], [2.900677, -0.000431, 3.978664], [5.932087, 0.899301, 14.223266], [5.307756, 4.792399, 14.245004], [1.925321, 0.3331, 14.240113], [4.229854, -1.403146, 14.534822], [9.334283, 5.357544, 14.235216], [5.077389, 6.815719, 12.321993], [7.299556, 5.121719, 12.327959], [3.93968, 0.56159, 12.319827], [6.165337, -1.128697, 12.316336], [-0.029007, 0.031869, 12.225443], [4.208372, -1.400653, 10.313832], [9.271663, 5.356091, 10.291402], [5.919406, 0.855855, 10.309898], [5.324813, 4.826109, 10.306872], [1.959904, 0.349002, 10.296931], [6.192308, -1.075769, 8.31188], [5.681797, 2.813459, 8.381639], [5.086641, 6.82493, 8.286792], [7.304737, 5.145231, 8.295814], [3.936314, 0.563768, 8.307056], [5.329971, 4.779743, 6.384167], [1.910082, 0.365018, 6.388677], [4.249062, -1.391269, 6.09898], [9.343196, 5.379607, 6.411055], [5.915689, 0.91335, 6.39678]]}, "relaxed_by_dft_angstrom": {"symbols": ["Al", "Al", "Al", "Al", "Al", "Al", "Al", "Al", "Al", "Al", "Al", "Al", "Al", "Al", "Al", "Al", "Al", "Al", "Al", "Al", "Al", "Al", "Al", "Al", "Al", "Al", "Al", "Al", "Al", "Al", "Al", "Al", "Al", "Al", "Al", "Al", "Al", "Al", "Al", "Al", "Al", "Al", "Pt", "Al", "Al", "Al", "Al", "Al", "Al", "Al", "Al", "Al", "Al", "Al", "Al", "Al", "Al", "Al", "Al", "Al", "Al", "Al", "Al", "Al", "Al", "Al", "Al", "Al", "Al", "Al", "Al", "Al", "Al", "Al", "Al", "Al", "Al", "Al", "Al", "Al", "Al", "Al", "Al", "Al", "Al", "Al", "Al", "Al", "Al", "Al", "Al", "Al", "Al", "Al", "Al", "Al", "Al", "Al", "Al", "Al"], "cell": [[8.470856, -2.823619, 0.0], [2.823619, 8.470856, 0.0], [0.0, 0.0, 20.58118]], "positions": [[8.537206, 2.828124, 16.658896], [2.800976, 2.828976, 16.668189], [2.850459, 5.607634, 16.659859], [8.482703, -2.818189, 16.364434], [8.499669, 0.048927, 16.668658], [9.935207, 4.252006, 18.579946], [4.276391, 4.212488, 18.579474], [7.074885, 1.441535, 18.579491], [1.413068, 1.400597, 18.579876], [9.910973, 1.419575, 18.665095], [8.499648, -2.822278, 0.019088], [8.483421, 0.003712, 0.019052], [8.502246, 2.844765, 0.024254], [2.853965, 2.806153, 0.020351], [2.874592, 5.650691, 0.021802], [1.425937, 1.398901, 2.040665], [9.916753, 1.416608, 1.957806], [9.938989, 4.249515, 2.043431], [4.286845, 4.212439, 2.028943], [7.078924, 1.437061, 2.04112], [2.829353, 2.823556, 3.950858], [2.868753, 5.599027, 3.945502], [5.678768, 2.820952, 4.263567], [8.521343, 0.040765, 3.938403], [8.546856, 2.823612, 3.957817], [3.10374, 6.56169, 14.225911], [8.147958, -0.860155, 14.233281], [7.568461, 3.154926, 14.235027], [9.871937, 1.429796, 14.529366], [3.691407, 2.540067, 14.224915], [7.909256, 1.164518, 12.326422], [1.65645, 2.313555, 12.308021], [9.583854, 3.380282, 12.311867], [3.342279, 4.529009, 12.315671], [5.634492, 2.841654, 12.224261], [9.833754, 1.431014, 10.287766], [3.634062, 2.555976, 10.287217], [3.088298, 6.501178, 10.309563], [8.136506, -0.783918, 10.281975], [7.624066, 3.123652, 10.288573], [3.374924, 4.5428, 8.304986], [8.444669, -2.811737, 8.37724], [7.8973, 1.202963, 8.105382], [1.598605, 2.358573, 8.279996], [9.570615, 3.340919, 8.284845], [8.112191, -0.836948, 6.368898], [7.577133, 3.173036, 6.369262], [9.844089, 1.430536, 6.077282], [3.67668, 2.564423, 6.414957], [3.08519, 6.535608, 6.383937], [2.889006, 0.006075, 16.664818], [8.450333, 5.654804, 16.67297], [5.67678, -0.037891, 16.664662], [5.659645, 2.827405, 16.361232], [5.678089, 5.690851, 16.672516], [4.286288, 1.427906, 18.580134], [7.101013, -1.42966, 18.582405], [4.249263, 7.086025, 18.577561], [7.062997, 4.222454, 18.583015], [4.267526, -1.405056, 18.66574], [5.67806, 2.824673, 0.020827], [5.661, 5.65252, 0.018912], [2.855755, 0.024855, 0.017449], [8.499745, 5.631389, 0.024432], [5.699795, 0.0052, 0.02362], [7.06909, 4.219668, 2.042166], [4.269531, -1.406407, 1.959012], [4.298327, 1.422845, 2.05211], [7.107699, -1.435001, 2.041756], [4.253693, 7.089765, 2.038816], [8.452755, 5.658614, 3.951828], [5.699426, -0.04137, 3.975344], [0.009151, -0.013284, 4.247835], [5.682813, 5.68761, 3.943349], [2.893534, -0.000525, 3.96524], [5.933198, 0.898734, 14.226441], [5.310026, 4.786821, 14.237871], [1.934599, 0.337062, 14.239007], [4.230503, -1.401546, 14.537886], [9.338315, 5.360179, 14.228878], [5.086393, 6.815649, 12.329539], [7.31177, 5.129588, 12.324634], [3.942632, 0.565337, 12.320468], [6.172579, -1.114506, 12.310756], [-0.025219, 0.027032, 12.230659], [4.217356, -1.374668, 10.311644], [9.277654, 5.366299, 10.294037], [5.939416, 0.869155, 10.291048], [5.340158, 4.835929, 10.312839], [1.951112, 0.3439, 10.305549], [6.170323, -1.081347, 8.301583], [5.667479, 2.84787, 8.379479], [5.078487, 6.825888, 8.286258], [7.304076, 5.166622, 8.294087], [3.906307, 0.573369, 8.294133], [5.331857, 4.783612, 6.378524], [1.888424, 0.37048, 6.373977], [4.230701, -1.378951, 6.085747], [9.332292, 5.374054, 6.406336], [5.912642, 0.919942, 6.402552]]}}, {"cell": "Σ5(100) twist boundary with one Pt", "site": "interstitial, with like sites only 2.78 Å apart, 9 neighbours at 2.43–2.73 Å and the next at 3.53", "energy_from_the_grain_eV": 0.105, "k_mesh": [6, 6, 3], "energy_eV": -66574.8450169077, "stress_GPa": [[-0.8901, -0.0323, 0.4885], [-0.0323, -0.8827, -0.214], [0.4885, -0.214, -1.0413]], "total_site_moment_bohr_magnetons": 0.0, "start_made_by": "relaxation in the learned potential PET-OMat", "start_angstrom": {"symbols": ["Al", "Al", "Al", "Al", "Al", "Al", "Al", "Al", "Al", "Al", "Al", "Al", "Al", "Al", "Al", "Al", "Al", "Al", "Al", "Al", "Al", "Al", "Al", "Al", "Al", "Al", "Al", "Al", "Al", "Al", "Al", "Al", "Al", "Al", "Al", "Al", "Al", "Al", "Al", "Al", "Al", "Al", "Al", "Al", "Al", "Al", "Al", "Al", "Al", "Al", "Al", "Al", "Al", "Al", "Al", "Al", "Al", "Al", "Al", "Al", "Al", "Al", "Al", "Al", "Al", "Al", "Al", "Al", "Al", "Al", "Al", "Al", "Al", "Al", "Al", "Al", "Al", "Al", "Al", "Al", "Al", "Al", "Al", "Al", "Al", "Al", "Al", "Al", "Al", "Al", "Al", "Al", "Al", "Al", "Al", "Al", "Al", "Al", "Al", "Al", "Pt"], "cell": [[8.470856, -2.823619, 0.0], [2.823619, 8.470856, 0.0], [0.0, 0.0, 20.58118]], "positions": [[8.412404, 2.954085, 16.657891], [2.644574, 2.916318, 16.641986], [2.670462, 5.734009, 16.696496], [8.48989, -2.751735, 16.372467], [8.304755, 0.169113, 16.611293], [9.81309, 4.374273, 18.625022], [4.115718, 4.317948, 18.578471], [6.954768, 1.527188, 18.619549], [1.227055, 1.514356, 18.547551], [9.759327, 1.518814, 18.664721], [8.391662, -2.728853, 0.041715], [8.354236, 0.101538, 0.045802], [8.367451, 2.942344, 0.037269], [2.694527, 2.914709, 0.040587], [2.731651, 5.73616, 0.023882], [1.294118, 1.496008, 2.060004], [9.780108, 1.494332, 1.96441], [9.822245, 4.34385, 2.024414], [4.159061, 4.302454, 2.041377], [6.961137, 1.525484, 2.04312], [2.714754, 2.906493, 3.948833], [2.723024, 5.683493, 3.913357], [5.631912, 2.880634, 4.218221], [8.366284, 0.131102, 3.988897], [8.454992, 2.908908, 3.929628], [3.372586, 6.462709, 14.268343], [8.70842, -0.726988, 14.082493], [7.587757, 2.97035, 14.167649], [9.981307, 1.579245, 14.533451], [3.688455, 2.507867, 14.238508], [8.038302, 1.097274, 12.200215], [1.909426, 2.198576, 12.103114], [9.738248, 3.285271, 12.244995], [3.479882, 4.460102, 12.286014], [5.725016, 2.77303, 12.154471], [9.999001, 1.357984, 10.228493], [3.803019, 2.464721, 10.195731], [3.223557, 6.415358, 10.264638], [8.275293, -0.926896, 10.279674], [7.740165, 3.070634, 10.248294], [3.45938, 4.449738, 8.229938], [8.543704, -2.898407, 8.340004], [8.028382, 1.08091, 8.26547], [1.77586, 2.229045, 8.251402], [9.711225, 3.324077, 8.253585], [8.256643, -0.938362, 6.375297], [7.657845, 3.07842, 6.382401], [9.930699, 1.416053, 6.074845], [3.77481, 2.449275, 6.31366], [3.237414, 6.476779, 6.3327], [2.760649, 0.089449, 16.686179], [8.262358, 5.716072, 16.826182], [5.444365, 0.169726, 16.847469], [5.573805, 2.89688, 16.376038], [5.482675, 5.752951, 16.615637], [4.074502, 1.573691, 18.662612], [6.948305, -1.316233, 18.687148], [4.136565, 7.177653, 18.605397], [6.877459, 4.284705, 18.617414], [4.103165, -1.320294, 18.714536], [5.541553, 2.916998, 0.044854], [5.510318, 5.730204, 0.031361], [2.703828, 0.124129, 0.043155], [8.352065, 5.715382, 0.052957], [5.547212, 0.102855, 0.05903], [6.938851, 4.315166, 2.057278], [4.123532, -1.339311, 1.963129], [4.164962, 1.524106, 2.034067], [6.98673, -1.344419, 2.042857], [4.136599, 7.167045, 2.039488], [8.365182, 5.725605, 3.947758], [5.541363, 0.033331, 3.911689], [-0.018071, 0.057537, 4.220434], [5.542538, 5.774759, 3.988053], [2.803597, 0.082601, 3.93375], [5.91359, 0.958409, 14.225416], [5.464274, 4.66049, 14.187659], [2.088908, 0.244285, 14.158504], [4.097264, -1.497971, 14.510561], [9.447003, 4.831156, 14.398141], [5.232052, 6.713772, 12.246705], [7.463674, 5.018183, 12.290912], [4.093764, 0.484463, 12.244929], [6.350893, -1.247526, 12.453976], [0.125715, -0.098769, 12.235467], [4.365165, -1.467222, 10.290247], [9.414563, 5.298515, 10.305387], [6.061814, 0.750211, 10.270645], [5.464118, 4.757412, 10.256171], [2.093654, 0.208794, 10.230026], [6.2838, -1.200966, 8.263995], [5.748659, 2.749169, 8.321827], [5.208587, 6.724571, 8.267073], [7.435142, 5.061039, 8.270084], [4.067632, 0.480649, 8.237597], [5.443626, 4.707792, 6.373995], [1.999207, 0.247987, 6.385129], [4.282993, -1.412051, 6.074004], [9.418043, 5.283676, 6.32328], [6.064649, 0.821856, 6.329971], [6.577722, -1.281432, 15.155323]]}, "relaxed_by_dft_angstrom": {"symbols": ["Al", "Al", "Al", "Al", "Al", "Al", "Al", "Al", "Al", "Al", "Al", "Al", "Al", "Al", "Al", "Al", "Al", "Al", "Al", "Al", "Al", "Al", "Al", "Al", "Al", "Al", "Al", "Al", "Al", "Al", "Al", "Al", "Al", "Al", "Al", "Al", "Al", "Al", "Al", "Al", "Al", "Al", "Al", "Al", "Al", "Al", "Al", "Al", "Al", "Al", "Al", "Al", "Al", "Al", "Al", "Al", "Al", "Al", "Al", "Al", "Al", "Al", "Al", "Al", "Al", "Al", "Al", "Al", "Al", "Al", "Al", "Al", "Al", "Al", "Al", "Al", "Al", "Al", "Al", "Al", "Al", "Al", "Al", "Al", "Al", "Al", "Al", "Al", "Al", "Al", "Al", "Al", "Al", "Al", "Al", "Al", "Al", "Al", "Al", "Al", "Pt"], "cell": [[8.470856, -2.823619, 0.0], [2.823619, 8.470856, 0.0], [0.0, 0.0, 20.58118]], "positions": [[8.397965, 2.947183, 16.658153], [2.63956, 2.90955, 16.631866], [2.667373, 5.733316, 16.678872], [8.443634, -2.742065, 16.42554], [8.307873, 0.15713, 16.646209], [9.805292, 4.36279, 18.611791], [4.125138, 4.312795, 18.570805], [6.944842, 1.527931, 18.623571], [1.249695, 1.511089, 18.581382], [9.769104, 1.520241, 18.6568], [8.371521, -2.729084, 0.044934], [8.345804, 0.096207, 0.043524], [8.368268, 2.94359, 0.030827], [2.705342, 2.911054, 0.034604], [2.738148, 5.733406, 0.022077], [1.291722, 1.49145, 2.051008], [9.788485, 1.492322, 1.96221], [9.818278, 4.34057, 2.031747], [4.158164, 4.297321, 2.044054], [6.954899, 1.522165, 2.041402], [2.714258, 2.89402, 3.952958], [2.732163, 5.682429, 3.919101], [5.608767, 2.882118, 4.232667], [8.376384, 0.134279, 3.974343], [8.450443, 2.906057, 3.924646], [3.40266, 6.463159, 14.260126], [8.689295, -0.762084, 14.109707], [7.615288, 3.002283, 14.153304], [9.994101, 1.553455, 14.511261], [3.713993, 2.49256, 14.225226], [8.04277, 1.088331, 12.22732], [1.880297, 2.219632, 12.143944], [9.735559, 3.287349, 12.244348], [3.47456, 4.460195, 12.274768], [5.72176, 2.77305, 12.165134], [9.988828, 1.351909, 10.237546], [3.790026, 2.469597, 10.221705], [3.220425, 6.424545, 10.26253], [8.272734, -0.914693, 10.276929], [7.736435, 3.066301, 10.264049], [3.460444, 4.458572, 8.239898], [8.554549, -2.882176, 8.336613], [8.024062, 1.083295, 8.260053], [1.774949, 2.234776, 8.249788], [9.706846, 3.322576, 8.251335], [8.252824, -0.928773, 6.361695], [7.661829, 3.085181, 6.380376], [9.933892, 1.396534, 6.071483], [3.772432, 2.46274, 6.333446], [3.233872, 6.491268, 6.340507], [2.743776, 0.088725, 16.699142], [8.243777, 5.698405, 16.804443], [5.450893, 0.167149, 16.839873], [5.55027, 2.910319, 16.376377], [5.46966, 5.778035, 16.608414], [4.093964, 1.567252, 18.643563], [6.956123, -1.336819, 18.663652], [4.12446, 7.169778, 18.613657], [6.885103, 4.290559, 18.615535], [4.109691, -1.323662, 18.709526], [5.534022, 2.920932, 0.038229], [5.51535, 5.733009, 0.032609], [2.712754, 0.123102, 0.034832], [8.360623, 5.720038, 0.055095], [5.553243, 0.100183, 0.049421], [6.937215, 4.312157, 2.05099], [4.135388, -1.333878, 1.962434], [4.168878, 1.521177, 2.039283], [6.981261, -1.350305, 2.056066], [4.130728, 7.164419, 2.035503], [8.358827, 5.714289, 3.951987], [5.551071, 0.029196, 3.922235], [-0.040052, 0.060924, 4.225439], [5.553138, 5.773387, 3.97253], [2.799371, 0.077061, 3.92377], [5.946872, 0.95751, 14.209511], [5.460025, 4.66301, 14.191873], [2.109345, 0.243683, 14.152985], [4.117508, -1.508681, 14.484451], [9.488782, 4.822756, 14.403055], [5.231082, 6.711591, 12.233564], [7.453483, 5.022946, 12.291239], [4.087589, 0.481321, 12.244451], [6.338216, -1.244369, 12.441003], [0.124906, -0.092696, 12.231194], [4.36956, -1.471607, 10.283991], [9.4117, 5.294262, 10.292591], [6.06048, 0.754617, 10.276074], [5.462033, 4.762115, 10.262281], [2.093511, 0.226492, 10.251324], [6.28764, -1.198768, 8.253354], [5.744253, 2.762645, 8.333015], [5.212965, 6.734814, 8.266036], [7.435874, 5.06508, 8.260275], [4.069035, 0.478496, 8.245905], [5.438177, 4.721127, 6.370581], [2.012506, 0.260719, 6.380459], [4.290994, -1.42673, 6.064275], [9.423254, 5.285071, 6.325131], [6.059009, 0.838519, 6.338209], [6.560329, -1.279932, 15.158233]]}}], "run_times": ["r²SCAN equation of state in the DFT code (1 atoms): 5 s on 16 vCPUs (AMD EPYC).", "vibrations with the learned potential PET-OMat (108 atoms): 67 s on 16 vCPUs (Intel Xeon).", "search for sites, and vibrations, with the learned potential PET-OMat, 4 runs (88 to 108 atoms): 132 to 310 s each on 16 vCPUs (AMD EPYC, Intel Xeon).", "r²SCAN relaxation, 14 runs (88 to 108 atoms): 35 to 549 s each on 16 vCPUs (AMD EPYC).", "search for the boundary's structure with the learned potential PET-OMat, 3 runs (88 to 100 atoms): 37 to 52 s each on 16 vCPUs (Intel Xeon)."]}